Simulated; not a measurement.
{"series": "XPS shifts: added H atoms in amorphous In–Ga–Zn oxide (In:Ga:Zn = 10:1:1)", "what_changes": "the site", "about": "These values are gathered from the members' own records, and the series may have further members that aren't given here. A pair of members is compared in the methods that have both. The methods disagree on it if two put it in opposite orders, each by more than any stated margin, and it's otherwise too close to tell if one is within that margin. Signs are counted likewise. A percentage is null where the mean size is within the margin. Agreement between methods doesn't show that they're right.", "quantities": [{"quantity": "the change from the perfect film in the mean initial-state shift of the O within 4 Å of the defect at charge −1, in eV", "methods_and_checks": ["Plane-wave PAW DFT in VASP 6.6.1, with the potentials In_d, Ga_d_GW, Zn, O and H, at 450 eV, in a periodic amorphous cell of about 72 metal atoms, made self-consistent at the one k-point (¼, ¼, ¼). Each run begins with a rough one in PBEsol, which in a charged cell gives a BRMIX warning, as it starts from neutral atoms. Every run is a single point at a structure that r²SCAN relaxed in our DFT code, in a cell that a learned potential had quenched. A defect's structure is a minimum from a search about one site. It needn't be the lowest there, nor its charge the stable one. The cell has one defect for about 100 O, and a uniform background cancels any charge. Its O are matched to the perfect film's by the least movement, which also names any vacant site, and a distance from the defect is from the nearest of that site and its H. r²SCAN and LAK are meta-GGAs, and HSE06 is a screened hybrid. A shift is a core electron's binding energy, as XPS sees it, less its element's mean in the perfect cell. An initial-state shift has no hole, and is that of the depth of r²SCAN's 1s level, for the metals too. A shift with the hole comes from the cost in total energy of taking an electron from one atom's O 1s, In 3d, Ga 2p or Zn 2p shell and out of the cell, while the valence electrons relax, without spin, and the atoms and the other core electrons are held. That cost less the 1s level's depth is set against its mean over eight O, or two atoms of that metal, drawn at random from the perfect cell, and the difference is added to the initial-state shift. A defect's cell is aligned with the perfect one on the levels of the half of the atoms that lie furthest from the defect. The atoms described are any hydroxyl's O, the nearest metal to any H on metal and, where electrons are trapped, the nearby metal or pair of metals whose spheres gain most s electrons in r²SCAN. Beside an H, those must also match the metals that hold the electrons in our DFT code. If that leaves no O or no metal, the most changed one is added, which is that within 4 Å whose 1s level the defect moves most, up or down. In, Ga and Zn count as bonded to O within 2.65, 2.35 and 2.5 Å, and to H within 2.45, 2.2 and 2.25, and H to O within 1.3. An initial-state shift can have the wrong sign beside a defect: in our first 450 or so defects, r²SCAN's hole added 0.4 to 1.0 eV at a hydroxyl, and took 0.3 to 1.0 eV from a metal with trapped electrons, 0.2 ± 0.1 from a hydride's metal and 0.1 ± 0.2 from an O beside a vacancy. Beside a charged defect that was alone, with no free carriers, the shifts would be roughly 0.2 eV higher for each positive charge and lower for each negative one, which can be 100% of them, and that isn't added. The few drawn atoms leave the zero of the shifts with a hole unsure by about 0.04 eV, or 8% of a shift of 0.5 eV. In five defects' cells, a cutoff of 600 eV or four k-points moved r²SCAN's shifts by at most 0.01 eV, or 2% of their mean size. Between gases, such shifts were within about 5% of those of PySCF with all electrons, though each metal had only two or three gases. No larger cell was tried, and no second code has repeated a film. Against hydroxyls' measured O 1s shifts in eight crystalline hydroxides and oxyhydroxides, r²SCAN's were 14% (0.16 eV) off on average, mostly too small, which passes our bar of 25%. LAK's and HSE06's were 12% off. In amorphous InGaZnO₄, ZnGa₂O₄ and ZnAl₂O₄, seven separations of O 1s from a metal's line, less the same in that metal's own oxide, were 92% (0.23 eV) off in r²SCAN, which misses that bar, though the sources themselves scatter by 0.1 to 0.3 eV. The shifts of metal–metal bonds in GaSe and InSe had the right sign and were 33% too small, but are too few for a test. No shift at a vacancy or a hydride was checked."], "members": [{"member": "cell 1, site 130", "note": "Its form is of a sort that usually isn't the lowest at this charge.", "r²SCAN": -0.17}, {"member": "cell 1, site 137", "note": "Its form is of a sort that usually isn't the lowest at this charge.", "r²SCAN": 0.01}, {"member": "cell 1, site 141", "note": "Its form is of a sort that usually isn't the lowest at this charge."}, {"member": "cell 2, site 141", "note": "Its form leaves a lasting rearrangement of the film. Its form is of a sort that usually isn't the lowest at this charge.", "r²SCAN": -0.25}, {"member": "cell 2, site 75", "note": "Its form is of a sort that usually isn't the lowest at this charge."}, {"member": "cell 2, site 77", "note": "Its form is of a sort that usually isn't the lowest at this charge.", "r²SCAN": -0.05}, {"member": "cell 2, site 94", "note": "Its form leaves a lasting rearrangement of the film. Its form is of a sort that usually isn't the lowest at this charge.", "r²SCAN": 0.04}, {"member": "cell 3, site 114", "note": "Its form is of a sort that usually isn't the lowest at this charge.", "r²SCAN": -0.16}, {"member": "cell 3, site 150", "note": "Its form leaves a lasting rearrangement of the film. Its form is of a sort that usually isn't the lowest at this charge.", "r²SCAN": -0.02}, {"member": "cell 3, site 85", "note": "Its form is of a sort that usually isn't the lowest at this charge.", "r²SCAN": -0.08}, {"member": "cell 3, site 87", "note": "Its form is of a sort that usually isn't the lowest at this charge.", "r²SCAN": 0.09}, {"member": "cell 4, site 117", "note": "Its form is of a sort that usually isn't the lowest at this charge.", "r²SCAN": -0.01}, {"member": "cell 4, site 123", "note": "Its form leaves a lasting rearrangement of the film. Its form is of a sort that usually isn't the lowest at this charge.", "r²SCAN": 0.06}, {"member": "cell 4, site 130", "note": "Its form is of a sort that usually isn't the lowest at this charge."}, {"member": "cell 4, site 170", "note": "Its form is of a sort that usually isn't the lowest at this charge."}, {"member": "cell 5, site 167", "note": "Its form is of a sort that usually isn't the lowest at this charge.", "r²SCAN": -0.26}, {"member": "cell 5, site 176", "note": "Its form is of a sort that usually isn't the lowest at this charge.", "r²SCAN": 0.05}, {"member": "cell 5, site 78", "note": "Its form is of a sort that usually isn't the lowest at this charge.", "r²SCAN": -0.18}, {"member": "cell 5, site 95", "note": "Its form is of a sort that usually isn't the lowest at this charge.", "r²SCAN": -0.1}, {"member": "cell 6, site 122", "note": "Its form is of a sort that usually isn't the lowest at this charge.", "r²SCAN": -0.01}, {"member": "cell 6, site 125", "note": "Its form is of a sort that usually isn't the lowest at this charge. Its form relaxes to another structure in HSE06.", "r²SCAN": -0.12}, {"member": "cell 6, site 133", "note": "Its form is of a sort that usually isn't the lowest at this charge. Its form relaxes to another structure in HSE06.", "r²SCAN": -0.03}, {"member": "cell 6, site 79", "note": "Its form is of a sort that usually isn't the lowest at this charge.", "r²SCAN": -0.22}, {"member": "cell 7, site 116", "note": "Its form is of a sort that usually isn't the lowest at this charge. Its form relaxes to another structure in HSE06.", "r²SCAN": -0.17}, {"member": "cell 7, site 121", "note": "Its form leaves a lasting rearrangement of the film. Its form is of a sort that usually isn't the lowest at this charge.", "r²SCAN": 0.06}, {"member": "cell 7, site 128", "note": "Its form is of a sort that usually isn't the lowest at this charge. Its form relaxes to another structure in HSE06.", "r²SCAN": -0.14}, {"member": "cell 7, site 153", "note": "Its form leaves a lasting rearrangement of the film. Its form lies over another that a wider search found at its site. Its form is of a sort that usually isn't the lowest at this charge.", "r²SCAN": -0.18}, {"member": "cell 7, site 153, from a later search", "note": "Its form leaves a lasting rearrangement of the film. Its form is of a sort that usually isn't the lowest at this charge.", "r²SCAN": 0.0}]}, {"quantity": "the change from the perfect film in the number of the cell's O with an initial-state shift of over +0.8 eV at charge −1", "methods_and_checks": ["Plane-wave PAW DFT in VASP 6.6.1, with the potentials In_d, Ga_d_GW, Zn, O and H, at 450 eV, in a periodic amorphous cell of about 72 metal atoms, made self-consistent at the one k-point (¼, ¼, ¼). Each run begins with a rough one in PBEsol, which in a charged cell gives a BRMIX warning, as it starts from neutral atoms. Every run is a single point at a structure that r²SCAN relaxed in our DFT code, in a cell that a learned potential had quenched. A defect's structure is a minimum from a search about one site. It needn't be the lowest there, nor its charge the stable one. The cell has one defect for about 100 O, and a uniform background cancels any charge. Its O are matched to the perfect film's by the least movement, which also names any vacant site, and a distance from the defect is from the nearest of that site and its H. r²SCAN and LAK are meta-GGAs, and HSE06 is a screened hybrid. A shift is a core electron's binding energy, as XPS sees it, less its element's mean in the perfect cell. An initial-state shift has no hole, and is that of the depth of r²SCAN's 1s level, for the metals too. A shift with the hole comes from the cost in total energy of taking an electron from one atom's O 1s, In 3d, Ga 2p or Zn 2p shell and out of the cell, while the valence electrons relax, without spin, and the atoms and the other core electrons are held. That cost less the 1s level's depth is set against its mean over eight O, or two atoms of that metal, drawn at random from the perfect cell, and the difference is added to the initial-state shift. A defect's cell is aligned with the perfect one on the levels of the half of the atoms that lie furthest from the defect. The atoms described are any hydroxyl's O, the nearest metal to any H on metal and, where electrons are trapped, the nearby metal or pair of metals whose spheres gain most s electrons in r²SCAN. Beside an H, those must also match the metals that hold the electrons in our DFT code. If that leaves no O or no metal, the most changed one is added, which is that within 4 Å whose 1s level the defect moves most, up or down. In, Ga and Zn count as bonded to O within 2.65, 2.35 and 2.5 Å, and to H within 2.45, 2.2 and 2.25, and H to O within 1.3. An initial-state shift can have the wrong sign beside a defect: in our first 450 or so defects, r²SCAN's hole added 0.4 to 1.0 eV at a hydroxyl, and took 0.3 to 1.0 eV from a metal with trapped electrons, 0.2 ± 0.1 from a hydride's metal and 0.1 ± 0.2 from an O beside a vacancy. Beside a charged defect that was alone, with no free carriers, the shifts would be roughly 0.2 eV higher for each positive charge and lower for each negative one, which can be 100% of them, and that isn't added. The few drawn atoms leave the zero of the shifts with a hole unsure by about 0.04 eV, or 8% of a shift of 0.5 eV. In five defects' cells, a cutoff of 600 eV or four k-points moved r²SCAN's shifts by at most 0.01 eV, or 2% of their mean size. Between gases, such shifts were within about 5% of those of PySCF with all electrons, though each metal had only two or three gases. No larger cell was tried, and no second code has repeated a film. Against hydroxyls' measured O 1s shifts in eight crystalline hydroxides and oxyhydroxides, r²SCAN's were 14% (0.16 eV) off on average, mostly too small, which passes our bar of 25%. LAK's and HSE06's were 12% off. In amorphous InGaZnO₄, ZnGa₂O₄ and ZnAl₂O₄, seven separations of O 1s from a metal's line, less the same in that metal's own oxide, were 92% (0.23 eV) off in r²SCAN, which misses that bar, though the sources themselves scatter by 0.1 to 0.3 eV. The shifts of metal–metal bonds in GaSe and InSe had the right sign and were 33% too small, but are too few for a test. No shift at a vacancy or a hydride was checked."], "members": [{"member": "cell 1, site 130", "note": "Its form is of a sort that usually isn't the lowest at this charge.", "r²SCAN": 0.0}, {"member": "cell 1, site 137", "note": "Its form is of a sort that usually isn't the lowest at this charge.", "r²SCAN": 0.0}, {"member": "cell 1, site 141", "note": "Its form is of a sort that usually isn't the lowest at this charge.", "r²SCAN": -1.0}, {"member": "cell 2, site 141", "note": "Its form leaves a lasting rearrangement of the film. Its form is of a sort that usually isn't the lowest at this charge.", "r²SCAN": 0.0}, {"member": "cell 2, site 75", "note": "Its form is of a sort that usually isn't the lowest at this charge.", "r²SCAN": -1.0}, {"member": "cell 2, site 77", "note": "Its form is of a sort that usually isn't the lowest at this charge.", "r²SCAN": 0.0}, {"member": "cell 2, site 94", "note": "Its form leaves a lasting rearrangement of the film. Its form is of a sort that usually isn't the lowest at this charge.", "r²SCAN": -1.0}, {"member": "cell 3, site 114", "note": "Its form is of a sort that usually isn't the lowest at this charge.", "r²SCAN": -1.0}, {"member": "cell 3, site 150", "note": "Its form leaves a lasting rearrangement of the film. Its form is of a sort that usually isn't the lowest at this charge.", "r²SCAN": 0.0}, {"member": "cell 3, site 85", "note": "Its form is of a sort that usually isn't the lowest at this charge.", "r²SCAN": 0.0}, {"member": "cell 3, site 87", "note": "Its form is of a sort that usually isn't the lowest at this charge.", "r²SCAN": 0.0}, {"member": "cell 4, site 117", "note": "Its form is of a sort that usually isn't the lowest at this charge.", "r²SCAN": -1.0}, {"member": "cell 4, site 123", "note": "Its form leaves a lasting rearrangement of the film. Its form is of a sort that usually isn't the lowest at this charge.", "r²SCAN": 0.0}, {"member": "cell 4, site 130", "note": "Its form is of a sort that usually isn't the lowest at this charge.", "r²SCAN": 0.0}, {"member": "cell 4, site 170", "note": "Its form is of a sort that usually isn't the lowest at this charge.", "r²SCAN": 0.0}, {"member": "cell 5, site 167", "note": "Its form is of a sort that usually isn't the lowest at this charge.", "r²SCAN": 0.0}, {"member": "cell 5, site 176", "note": "Its form is of a sort that usually isn't the lowest at this charge.", "r²SCAN": 1.0}, {"member": "cell 5, site 78", "note": "Its form is of a sort that usually isn't the lowest at this charge.", "r²SCAN": 0.0}, {"member": "cell 5, site 95", "note": "Its form is of a sort that usually isn't the lowest at this charge.", "r²SCAN": 0.0}, {"member": "cell 6, site 122", "note": "Its form is of a sort that usually isn't the lowest at this charge.", "r²SCAN": -1.0}, {"member": "cell 6, site 125", "note": "Its form is of a sort that usually isn't the lowest at this charge. Its form relaxes to another structure in HSE06.", "r²SCAN": 0.0}, {"member": "cell 6, site 133", "note": "Its form is of a sort that usually isn't the lowest at this charge. Its form relaxes to another structure in HSE06.", "r²SCAN": -1.0}, {"member": "cell 6, site 79", "note": "Its form is of a sort that usually isn't the lowest at this charge.", "r²SCAN": 0.0}, {"member": "cell 7, site 116", "note": "Its form is of a sort that usually isn't the lowest at this charge. Its form relaxes to another structure in HSE06.", "r²SCAN": -1.0}, {"member": "cell 7, site 121", "note": "Its form leaves a lasting rearrangement of the film. Its form is of a sort that usually isn't the lowest at this charge.", "r²SCAN": 0.0}, {"member": "cell 7, site 128", "note": "Its form is of a sort that usually isn't the lowest at this charge. Its form relaxes to another structure in HSE06.", "r²SCAN": -1.0}, {"member": "cell 7, site 153", "note": "Its form leaves a lasting rearrangement of the film. Its form lies over another that a wider search found at its site. Its form is of a sort that usually isn't the lowest at this charge.", "r²SCAN": 0.0}, {"member": "cell 7, site 153, from a later search", "note": "Its form leaves a lasting rearrangement of the film. Its form is of a sort that usually isn't the lowest at this charge.", "r²SCAN": -1.0}]}, {"quantity": "the change from the perfect film in the mean initial-state shift of the O other than a hydroxyl's within 4 Å of the defect at charge −1 (with two electrons trapped on metals), in eV", "methods_and_checks": ["Plane-wave PAW DFT in VASP 6.6.1, with the potentials In_d, Ga_d_GW, Zn, O and H, at 450 eV, in a periodic amorphous cell of about 72 metal atoms, made self-consistent at the one k-point (¼, ¼, ¼). Each run begins with a rough one in PBEsol, which in a charged cell gives a BRMIX warning, as it starts from neutral atoms. Every run is a single point at a structure that r²SCAN relaxed in our DFT code, in a cell that a learned potential had quenched. A defect's structure is a minimum from a search about one site. It needn't be the lowest there, nor its charge the stable one. The cell has one defect for about 100 O, and a uniform background cancels any charge. Its O are matched to the perfect film's by the least movement, which also names any vacant site, and a distance from the defect is from the nearest of that site and its H. r²SCAN and LAK are meta-GGAs, and HSE06 is a screened hybrid. A shift is a core electron's binding energy, as XPS sees it, less its element's mean in the perfect cell. An initial-state shift has no hole, and is that of the depth of r²SCAN's 1s level, for the metals too. A shift with the hole comes from the cost in total energy of taking an electron from one atom's O 1s, In 3d, Ga 2p or Zn 2p shell and out of the cell, while the valence electrons relax, without spin, and the atoms and the other core electrons are held. That cost less the 1s level's depth is set against its mean over eight O, or two atoms of that metal, drawn at random from the perfect cell, and the difference is added to the initial-state shift. A defect's cell is aligned with the perfect one on the levels of the half of the atoms that lie furthest from the defect. The atoms described are any hydroxyl's O, the nearest metal to any H on metal and, where electrons are trapped, the nearby metal or pair of metals whose spheres gain most s electrons in r²SCAN. Beside an H, those must also match the metals that hold the electrons in our DFT code. If that leaves no O or no metal, the most changed one is added, which is that within 4 Å whose 1s level the defect moves most, up or down. In, Ga and Zn count as bonded to O within 2.65, 2.35 and 2.5 Å, and to H within 2.45, 2.2 and 2.25, and H to O within 1.3. An initial-state shift can have the wrong sign beside a defect: in our first 450 or so defects, r²SCAN's hole added 0.4 to 1.0 eV at a hydroxyl, and took 0.3 to 1.0 eV from a metal with trapped electrons, 0.2 ± 0.1 from a hydride's metal and 0.1 ± 0.2 from an O beside a vacancy. Beside a charged defect that was alone, with no free carriers, the shifts would be roughly 0.2 eV higher for each positive charge and lower for each negative one, which can be 100% of them, and that isn't added. The few drawn atoms leave the zero of the shifts with a hole unsure by about 0.04 eV, or 8% of a shift of 0.5 eV. In five defects' cells, a cutoff of 600 eV or four k-points moved r²SCAN's shifts by at most 0.01 eV, or 2% of their mean size. Between gases, such shifts were within about 5% of those of PySCF with all electrons, though each metal had only two or three gases. No larger cell was tried, and no second code has repeated a film. Against hydroxyls' measured O 1s shifts in eight crystalline hydroxides and oxyhydroxides, r²SCAN's were 14% (0.16 eV) off on average, mostly too small, which passes our bar of 25%. LAK's and HSE06's were 12% off. In amorphous InGaZnO₄, ZnGa₂O₄ and ZnAl₂O₄, seven separations of O 1s from a metal's line, less the same in that metal's own oxide, were 92% (0.23 eV) off in r²SCAN, which misses that bar, though the sources themselves scatter by 0.1 to 0.3 eV. The shifts of metal–metal bonds in GaSe and InSe had the right sign and were 33% too small, but are too few for a test. No shift at a vacancy or a hydride was checked."], "members": [{"member": "cell 1, site 130", "note": "Its form is shallow in r²SCAN, and may ionise in a larger cell. Its form is of a sort that in HSE06 is almost never as stable as charge +1, except in Ga-rich films with no In.", "r²SCAN": -0.12}, {"member": "cell 1, site 137", "note": "Its form is shallow in r²SCAN, and may ionise in a larger cell. Its form leaves a lasting rearrangement of the film. Its form is of a sort that in HSE06 is almost never as stable as charge +1, except in Ga-rich films with no In.", "r²SCAN": -0.04}, {"member": "cell 1, site 141", "note": "Its form is shallow in r²SCAN, and may ionise in a larger cell. Its form is of a sort that in HSE06 is almost never as stable as charge +1, except in Ga-rich films with no In.", "r²SCAN": -0.1}, {"member": "cell 1, site 161", "note": "Its form is shallow in r²SCAN, and may ionise in a larger cell. Its form leaves a lasting rearrangement of the film. Its form is of a sort that in HSE06 is almost never as stable as charge +1, except in Ga-rich films with no In.", "r²SCAN": 0.19}, {"member": "cell 1, site 161, from a search for H on metal", "note": "Its form is shallow in r²SCAN, and may ionise in a larger cell. Its form leaves a lasting rearrangement of the film. Its form is of a sort that in HSE06 is almost never as stable as charge +1, except in Ga-rich films with no In. Its form relaxes to another structure in HSE06.", "r²SCAN": 0.04}, {"member": "cell 2, site 141", "note": "Its form is shallow in r²SCAN, and may ionise in a larger cell. Its form leaves a lasting rearrangement of the film. Its form is of a sort that in HSE06 is almost never as stable as charge +1, except in Ga-rich films with no In.", "r²SCAN": -0.07}, {"member": "cell 2, site 75", "note": "Its form is shallow in r²SCAN, and may ionise in a larger cell. Its form is of a sort that in HSE06 is almost never as stable as charge +1, except in Ga-rich films with no In.", "r²SCAN": 0.07}, {"member": "cell 2, site 77", "note": "Its form leaves a lasting rearrangement of the film. Its form lies over another that a wider search found at its site. Its form is of a sort that in HSE06 is almost never as stable as charge +1, except in Ga-rich films with no In.", "r²SCAN": -0.02}, {"member": "cell 2, site 94", "note": "Its form leaves a lasting rearrangement of the film. Its form is of a sort that in HSE06 is almost never as stable as charge +1, except in Ga-rich films with no In.", "r²SCAN": -0.06}, {"member": "cell 3, site 114", "note": "Its form is shallow in r²SCAN, and may ionise in a larger cell. Its form leaves a lasting rearrangement of the film. Its form is of a sort that in HSE06 is almost never as stable as charge +1, except in Ga-rich films with no In.", "r²SCAN": 0.0}, {"member": "cell 3, site 150", "note": "Its form is shallow in r²SCAN, and may ionise in a larger cell. Its form leaves a lasting rearrangement of the film. Its form is of a sort that in HSE06 is almost never as stable as charge +1, except in Ga-rich films with no In."}, {"member": "cell 3, site 85", "note": "Its form is shallow in r²SCAN, and may ionise in a larger cell. Its form is of a sort that in HSE06 is almost never as stable as charge +1, except in Ga-rich films with no In.", "r²SCAN": -0.02}, {"member": "cell 3, site 87", "note": "Its form is shallow in r²SCAN, and may ionise in a larger cell. Its form is of a sort that in HSE06 is almost never as stable as charge +1, except in Ga-rich films with no In.", "r²SCAN": -0.07}, {"member": "cell 4, site 117", "note": "Its form is shallow in r²SCAN, and may ionise in a larger cell. Its form is of a sort that in HSE06 is almost never as stable as charge +1, except in Ga-rich films with no In.", "r²SCAN": -0.06}, {"member": "cell 4, site 123", "note": "Its form is shallow in r²SCAN, and may ionise in a larger cell. Its form is of a sort that in HSE06 is almost never as stable as charge +1, except in Ga-rich films with no In.", "r²SCAN": -0.06}, {"member": "cell 4, site 130", "note": "Its form leaves a lasting rearrangement of the film. Its form lies over another that a wider search found at its site. Its form is of a sort that in HSE06 is almost never as stable as charge +1, except in Ga-rich films with no In.", "r²SCAN": -0.02}, {"member": "cell 4, site 170", "note": "Its form is shallow in r²SCAN, and may ionise in a larger cell. Its form leaves a lasting rearrangement of the film. Its form is of a sort that in HSE06 is almost never as stable as charge +1, except in Ga-rich films with no In.", "r²SCAN": -0.18}, {"member": "cell 5, site 167", "note": "Its form is shallow in r²SCAN, and may ionise in a larger cell. Its form leaves a lasting rearrangement of the film. Its form lies over another that a wider search found at its site. Its form is of a sort that in HSE06 is almost never as stable as charge +1, except in Ga-rich films with no In.", "r²SCAN": -0.06}, {"member": "cell 5, site 167, from a search of the whole cell", "note": "Its form is shallow in r²SCAN, and may ionise in a larger cell. Its form is of a sort that in HSE06 is almost never as stable as charge +1, except in Ga-rich films with no In.", "r²SCAN": 0.09}, {"member": "cell 5, site 176", "note": "Its form leaves a lasting rearrangement of the film. Its form is of a sort that in HSE06 is almost never as stable as charge +1, except in Ga-rich films with no In.", "r²SCAN": 0.14}, {"member": "cell 5, site 78", "note": "Its form is shallow in r²SCAN, and may ionise in a larger cell. Its form is of a sort that in HSE06 is almost never as stable as charge +1, except in Ga-rich films with no In.", "r²SCAN": -0.1}, {"member": "cell 5, site 95", "note": "Its form leaves a lasting rearrangement of the film. Its form is of a sort that in HSE06 is almost never as stable as charge +1, except in Ga-rich films with no In.", "r²SCAN": -0.09}, {"member": "cell 6, site 122", "note": "Its form is shallow in r²SCAN, and may ionise in a larger cell. Its form is of a sort that in HSE06 is almost never as stable as charge +1, except in Ga-rich films with no In.", "r²SCAN": 0.02}, {"member": "cell 6, site 125", "note": "Its form leaves a lasting rearrangement of the film. Its form is of a sort that in HSE06 is almost never as stable as charge +1, except in Ga-rich films with no In.", "r²SCAN": -0.08}, {"member": "cell 6, site 133", "note": "Its form is shallow in r²SCAN, and may ionise in a larger cell. Its form is of a sort that in HSE06 is almost never as stable as charge +1, except in Ga-rich films with no In.", "r²SCAN": -0.08}, {"member": "cell 6, site 79", "note": "Its form is shallow in r²SCAN, and may ionise in a larger cell. Its form leaves a lasting rearrangement of the film. Its form is of a sort that in HSE06 is almost never as stable as charge +1, except in Ga-rich films with no In.", "r²SCAN": -0.06}, {"member": "cell 7, site 116", "note": "Its form is shallow in r²SCAN, and may ionise in a larger cell. Its form leaves a lasting rearrangement of the film. Its form is of a sort that in HSE06 is almost never as stable as charge +1, except in Ga-rich films with no In.", "r²SCAN": -0.09}, {"member": "cell 7, site 121", "note": "Its form is shallow in r²SCAN, and may ionise in a larger cell. Its form leaves a lasting rearrangement of the film. Its form is of a sort that in HSE06 is almost never as stable as charge +1, except in Ga-rich films with no In.", "r²SCAN": -0.05}, {"member": "cell 7, site 128", "note": "Its form is shallow in r²SCAN, and may ionise in a larger cell. Its form leaves a lasting rearrangement of the film. Its form lies over another that a wider search found at its site. Its form is of a sort that in HSE06 is almost never as stable as charge +1, except in Ga-rich films with no In. Its form relaxes to another structure in HSE06.", "r²SCAN": -0.01}, {"member": "cell 7, site 153", "note": "Its form lies over another that a wider search found at its site. Its form is of a sort that in HSE06 is almost never as stable as charge +1, except in Ga-rich films with no In.", "r²SCAN": -0.02}]}, {"quantity": "the change from the perfect film in the number of the cell's O other than a hydroxyl's with an initial-state shift of over +0.8 eV at charge −1 (with two electrons trapped on metals)", "methods_and_checks": ["Plane-wave PAW DFT in VASP 6.6.1, with the potentials In_d, Ga_d_GW, Zn, O and H, at 450 eV, in a periodic amorphous cell of about 72 metal atoms, made self-consistent at the one k-point (¼, ¼, ¼). Each run begins with a rough one in PBEsol, which in a charged cell gives a BRMIX warning, as it starts from neutral atoms. Every run is a single point at a structure that r²SCAN relaxed in our DFT code, in a cell that a learned potential had quenched. A defect's structure is a minimum from a search about one site. It needn't be the lowest there, nor its charge the stable one. The cell has one defect for about 100 O, and a uniform background cancels any charge. Its O are matched to the perfect film's by the least movement, which also names any vacant site, and a distance from the defect is from the nearest of that site and its H. r²SCAN and LAK are meta-GGAs, and HSE06 is a screened hybrid. A shift is a core electron's binding energy, as XPS sees it, less its element's mean in the perfect cell. An initial-state shift has no hole, and is that of the depth of r²SCAN's 1s level, for the metals too. A shift with the hole comes from the cost in total energy of taking an electron from one atom's O 1s, In 3d, Ga 2p or Zn 2p shell and out of the cell, while the valence electrons relax, without spin, and the atoms and the other core electrons are held. That cost less the 1s level's depth is set against its mean over eight O, or two atoms of that metal, drawn at random from the perfect cell, and the difference is added to the initial-state shift. A defect's cell is aligned with the perfect one on the levels of the half of the atoms that lie furthest from the defect. The atoms described are any hydroxyl's O, the nearest metal to any H on metal and, where electrons are trapped, the nearby metal or pair of metals whose spheres gain most s electrons in r²SCAN. Beside an H, those must also match the metals that hold the electrons in our DFT code. If that leaves no O or no metal, the most changed one is added, which is that within 4 Å whose 1s level the defect moves most, up or down. In, Ga and Zn count as bonded to O within 2.65, 2.35 and 2.5 Å, and to H within 2.45, 2.2 and 2.25, and H to O within 1.3. An initial-state shift can have the wrong sign beside a defect: in our first 450 or so defects, r²SCAN's hole added 0.4 to 1.0 eV at a hydroxyl, and took 0.3 to 1.0 eV from a metal with trapped electrons, 0.2 ± 0.1 from a hydride's metal and 0.1 ± 0.2 from an O beside a vacancy. Beside a charged defect that was alone, with no free carriers, the shifts would be roughly 0.2 eV higher for each positive charge and lower for each negative one, which can be 100% of them, and that isn't added. The few drawn atoms leave the zero of the shifts with a hole unsure by about 0.04 eV, or 8% of a shift of 0.5 eV. In five defects' cells, a cutoff of 600 eV or four k-points moved r²SCAN's shifts by at most 0.01 eV, or 2% of their mean size. Between gases, such shifts were within about 5% of those of PySCF with all electrons, though each metal had only two or three gases. No larger cell was tried, and no second code has repeated a film. Against hydroxyls' measured O 1s shifts in eight crystalline hydroxides and oxyhydroxides, r²SCAN's were 14% (0.16 eV) off on average, mostly too small, which passes our bar of 25%. LAK's and HSE06's were 12% off. In amorphous InGaZnO₄, ZnGa₂O₄ and ZnAl₂O₄, seven separations of O 1s from a metal's line, less the same in that metal's own oxide, were 92% (0.23 eV) off in r²SCAN, which misses that bar, though the sources themselves scatter by 0.1 to 0.3 eV. The shifts of metal–metal bonds in GaSe and InSe had the right sign and were 33% too small, but are too few for a test. No shift at a vacancy or a hydride was checked."], "members": [{"member": "cell 1, site 130", "note": "Its form is shallow in r²SCAN, and may ionise in a larger cell. Its form is of a sort that in HSE06 is almost never as stable as charge +1, except in Ga-rich films with no In.", "r²SCAN": 0.0}, {"member": "cell 1, site 137", "note": "Its form is shallow in r²SCAN, and may ionise in a larger cell. Its form leaves a lasting rearrangement of the film. Its form is of a sort that in HSE06 is almost never as stable as charge +1, except in Ga-rich films with no In.", "r²SCAN": 0.0}, {"member": "cell 1, site 141", "note": "Its form is shallow in r²SCAN, and may ionise in a larger cell. Its form is of a sort that in HSE06 is almost never as stable as charge +1, except in Ga-rich films with no In.", "r²SCAN": -1.0}, {"member": "cell 1, site 161", "note": "Its form is shallow in r²SCAN, and may ionise in a larger cell. Its form leaves a lasting rearrangement of the film. Its form is of a sort that in HSE06 is almost never as stable as charge +1, except in Ga-rich films with no In.", "r²SCAN": -1.0}, {"member": "cell 1, site 161, from a search for H on metal", "note": "Its form is shallow in r²SCAN, and may ionise in a larger cell. Its form leaves a lasting rearrangement of the film. Its form is of a sort that in HSE06 is almost never as stable as charge +1, except in Ga-rich films with no In. Its form relaxes to another structure in HSE06.", "r²SCAN": -1.0}, {"member": "cell 2, site 141", "note": "Its form is shallow in r²SCAN, and may ionise in a larger cell. Its form leaves a lasting rearrangement of the film. Its form is of a sort that in HSE06 is almost never as stable as charge +1, except in Ga-rich films with no In.", "r²SCAN": 0.0}, {"member": "cell 2, site 75", "note": "Its form is shallow in r²SCAN, and may ionise in a larger cell. Its form is of a sort that in HSE06 is almost never as stable as charge +1, except in Ga-rich films with no In.", "r²SCAN": -1.0}, {"member": "cell 2, site 77", "note": "Its form leaves a lasting rearrangement of the film. Its form lies over another that a wider search found at its site. Its form is of a sort that in HSE06 is almost never as stable as charge +1, except in Ga-rich films with no In.", "r²SCAN": 0.0}, {"member": "cell 2, site 94", "note": "Its form leaves a lasting rearrangement of the film. Its form is of a sort that in HSE06 is almost never as stable as charge +1, except in Ga-rich films with no In.", "r²SCAN": -1.0}, {"member": "cell 3, site 114", "note": "Its form is shallow in r²SCAN, and may ionise in a larger cell. Its form leaves a lasting rearrangement of the film. Its form is of a sort that in HSE06 is almost never as stable as charge +1, except in Ga-rich films with no In.", "r²SCAN": -1.0}, {"member": "cell 3, site 150", "note": "Its form is shallow in r²SCAN, and may ionise in a larger cell. Its form leaves a lasting rearrangement of the film. Its form is of a sort that in HSE06 is almost never as stable as charge +1, except in Ga-rich films with no In.", "r²SCAN": 1.0}, {"member": "cell 3, site 85", "note": "Its form is shallow in r²SCAN, and may ionise in a larger cell. Its form is of a sort that in HSE06 is almost never as stable as charge +1, except in Ga-rich films with no In.", "r²SCAN": 0.0}, {"member": "cell 3, site 87", "note": "Its form is shallow in r²SCAN, and may ionise in a larger cell. Its form is of a sort that in HSE06 is almost never as stable as charge +1, except in Ga-rich films with no In.", "r²SCAN": 0.0}, {"member": "cell 4, site 117", "note": "Its form is shallow in r²SCAN, and may ionise in a larger cell. Its form is of a sort that in HSE06 is almost never as stable as charge +1, except in Ga-rich films with no In.", "r²SCAN": -1.0}, {"member": "cell 4, site 123", "note": "Its form is shallow in r²SCAN, and may ionise in a larger cell. Its form is of a sort that in HSE06 is almost never as stable as charge +1, except in Ga-rich films with no In.", "r²SCAN": 0.0}, {"member": "cell 4, site 130", "note": "Its form leaves a lasting rearrangement of the film. Its form lies over another that a wider search found at its site. Its form is of a sort that in HSE06 is almost never as stable as charge +1, except in Ga-rich films with no In.", "r²SCAN": -1.0}, {"member": "cell 4, site 170", "note": "Its form is shallow in r²SCAN, and may ionise in a larger cell. Its form leaves a lasting rearrangement of the film. Its form is of a sort that in HSE06 is almost never as stable as charge +1, except in Ga-rich films with no In.", "r²SCAN": 0.0}, {"member": "cell 5, site 167", "note": "Its form is shallow in r²SCAN, and may ionise in a larger cell. Its form leaves a lasting rearrangement of the film. Its form lies over another that a wider search found at its site. Its form is of a sort that in HSE06 is almost never as stable as charge +1, except in Ga-rich films with no In.", "r²SCAN": 0.0}, {"member": "cell 5, site 167, from a search of the whole cell", "note": "Its form is shallow in r²SCAN, and may ionise in a larger cell. Its form is of a sort that in HSE06 is almost never as stable as charge +1, except in Ga-rich films with no In.", "r²SCAN": 1.0}, {"member": "cell 5, site 176", "note": "Its form leaves a lasting rearrangement of the film. Its form is of a sort that in HSE06 is almost never as stable as charge +1, except in Ga-rich films with no In.", "r²SCAN": 1.0}, {"member": "cell 5, site 78", "note": "Its form is shallow in r²SCAN, and may ionise in a larger cell. Its form is of a sort that in HSE06 is almost never as stable as charge +1, except in Ga-rich films with no In.", "r²SCAN": 0.0}, {"member": "cell 5, site 95", "note": "Its form leaves a lasting rearrangement of the film. Its form is of a sort that in HSE06 is almost never as stable as charge +1, except in Ga-rich films with no In.", "r²SCAN": 0.0}, {"member": "cell 6, site 122", "note": "Its form is shallow in r²SCAN, and may ionise in a larger cell. Its form is of a sort that in HSE06 is almost never as stable as charge +1, except in Ga-rich films with no In.", "r²SCAN": 0.0}, {"member": "cell 6, site 125", "note": "Its form leaves a lasting rearrangement of the film. Its form is of a sort that in HSE06 is almost never as stable as charge +1, except in Ga-rich films with no In.", "r²SCAN": 0.0}, {"member": "cell 6, site 133", "note": "Its form is shallow in r²SCAN, and may ionise in a larger cell. Its form is of a sort that in HSE06 is almost never as stable as charge +1, except in Ga-rich films with no In.", "r²SCAN": -1.0}, {"member": "cell 6, site 79", "note": "Its form is shallow in r²SCAN, and may ionise in a larger cell. Its form leaves a lasting rearrangement of the film. Its form is of a sort that in HSE06 is almost never as stable as charge +1, except in Ga-rich films with no In.", "r²SCAN": 2.0}, {"member": "cell 7, site 116", "note": "Its form is shallow in r²SCAN, and may ionise in a larger cell. Its form leaves a lasting rearrangement of the film. Its form is of a sort that in HSE06 is almost never as stable as charge +1, except in Ga-rich films with no In.", "r²SCAN": -1.0}, {"member": "cell 7, site 121", "note": "Its form is shallow in r²SCAN, and may ionise in a larger cell. Its form leaves a lasting rearrangement of the film. Its form is of a sort that in HSE06 is almost never as stable as charge +1, except in Ga-rich films with no In.", "r²SCAN": -1.0}, {"member": "cell 7, site 128", "note": "Its form is shallow in r²SCAN, and may ionise in a larger cell. Its form leaves a lasting rearrangement of the film. Its form lies over another that a wider search found at its site. Its form is of a sort that in HSE06 is almost never as stable as charge +1, except in Ga-rich films with no In. Its form relaxes to another structure in HSE06.", "r²SCAN": 0.0}, {"member": "cell 7, site 153", "note": "Its form lies over another that a wider search found at its site. Its form is of a sort that in HSE06 is almost never as stable as charge +1, except in Ga-rich films with no In.", "r²SCAN": 1.0}]}, {"quantity": "the change from the perfect film in the mean initial-state shift of the O other than a hydroxyl's within 4 Å of the defect at charge +1, in eV", "methods_and_checks": ["Plane-wave PAW DFT in VASP 6.6.1, with the potentials In_d, Ga_d_GW, Zn, O and H, at 450 eV, in a periodic amorphous cell of about 72 metal atoms, made self-consistent at the one k-point (¼, ¼, ¼). Each run begins with a rough one in PBEsol, which in a charged cell gives a BRMIX warning, as it starts from neutral atoms. Every run is a single point at a structure that r²SCAN relaxed in our DFT code, in a cell that a learned potential had quenched. A defect's structure is a minimum from a search about one site. It needn't be the lowest there, nor its charge the stable one. The cell has one defect for about 100 O, and a uniform background cancels any charge. Its O are matched to the perfect film's by the least movement, which also names any vacant site, and a distance from the defect is from the nearest of that site and its H. r²SCAN and LAK are meta-GGAs, and HSE06 is a screened hybrid. A shift is a core electron's binding energy, as XPS sees it, less its element's mean in the perfect cell. An initial-state shift has no hole, and is that of the depth of r²SCAN's 1s level, for the metals too. A shift with the hole comes from the cost in total energy of taking an electron from one atom's O 1s, In 3d, Ga 2p or Zn 2p shell and out of the cell, while the valence electrons relax, without spin, and the atoms and the other core electrons are held. That cost less the 1s level's depth is set against its mean over eight O, or two atoms of that metal, drawn at random from the perfect cell, and the difference is added to the initial-state shift. A defect's cell is aligned with the perfect one on the levels of the half of the atoms that lie furthest from the defect. The atoms described are any hydroxyl's O, the nearest metal to any H on metal and, where electrons are trapped, the nearby metal or pair of metals whose spheres gain most s electrons in r²SCAN. Beside an H, those must also match the metals that hold the electrons in our DFT code. If that leaves no O or no metal, the most changed one is added, which is that within 4 Å whose 1s level the defect moves most, up or down. In, Ga and Zn count as bonded to O within 2.65, 2.35 and 2.5 Å, and to H within 2.45, 2.2 and 2.25, and H to O within 1.3. An initial-state shift can have the wrong sign beside a defect: in our first 450 or so defects, r²SCAN's hole added 0.4 to 1.0 eV at a hydroxyl, and took 0.3 to 1.0 eV from a metal with trapped electrons, 0.2 ± 0.1 from a hydride's metal and 0.1 ± 0.2 from an O beside a vacancy. Beside a charged defect that was alone, with no free carriers, the shifts would be roughly 0.2 eV higher for each positive charge and lower for each negative one, which can be 100% of them, and that isn't added. The few drawn atoms leave the zero of the shifts with a hole unsure by about 0.04 eV, or 8% of a shift of 0.5 eV. In five defects' cells, a cutoff of 600 eV or four k-points moved r²SCAN's shifts by at most 0.01 eV, or 2% of their mean size. Between gases, such shifts were within about 5% of those of PySCF with all electrons, though each metal had only two or three gases. No larger cell was tried, and no second code has repeated a film. Against hydroxyls' measured O 1s shifts in eight crystalline hydroxides and oxyhydroxides, r²SCAN's were 14% (0.16 eV) off on average, mostly too small, which passes our bar of 25%. LAK's and HSE06's were 12% off. In amorphous InGaZnO₄, ZnGa₂O₄ and ZnAl₂O₄, seven separations of O 1s from a metal's line, less the same in that metal's own oxide, were 92% (0.23 eV) off in r²SCAN, which misses that bar, though the sources themselves scatter by 0.1 to 0.3 eV. The shifts of metal–metal bonds in GaSe and InSe had the right sign and were 33% too small, but are too few for a test. No shift at a vacancy or a hydride was checked."], "members": [{"member": "cell 1, site 130", "r²SCAN": 0.12}, {"member": "cell 1, site 137", "note": "Its form leaves a lasting rearrangement of the film.", "r²SCAN": 0.18}, {"member": "cell 1, site 141", "r²SCAN": 0.11}, {"member": "cell 2, site 141", "note": "Its form leaves a lasting rearrangement of the film.", "r²SCAN": 0.05}, {"member": "cell 2, site 75", "note": "Its form leaves a lasting rearrangement of the film.", "r²SCAN": 0.03}, {"member": "cell 2, site 77", "r²SCAN": 0.16}, {"member": "cell 2, site 94", "r²SCAN": 0.13}, {"member": "cell 3, site 114", "note": "Its form leaves a lasting rearrangement of the film. Its form relaxes to another structure in HSE06.", "r²SCAN": 0.02}, {"member": "cell 3, site 150", "r²SCAN": 0.08}, {"member": "cell 3, site 85", "r²SCAN": -0.05}, {"member": "cell 3, site 87"}, {"member": "cell 4, site 117"}, {"member": "cell 4, site 123", "r²SCAN": 0.19}, {"member": "cell 4, site 130", "r²SCAN": 0.07}, {"member": "cell 4, site 170", "note": "Its form leaves a lasting rearrangement of the film. Its form lies over another that a wider search found at its site.", "r²SCAN": 0.06}, {"member": "cell 5, site 167", "note": "Its form lies over another that a wider search found at its site."}, {"member": "cell 5, site 167, from a later search", "r²SCAN": 0.07}, {"member": "cell 5, site 176", "note": "Its form leaves a lasting rearrangement of the film.", "r²SCAN": 0.06}, {"member": "cell 5, site 78", "r²SCAN": -0.01}, {"member": "cell 5, site 95", "note": "Its form leaves a lasting rearrangement of the film. Its form lies over another that a wider search found at its site.", "r²SCAN": -0.12}, {"member": "cell 6, site 122", "r²SCAN": 0.04}, {"member": "cell 6, site 125", "note": "Its form leaves a lasting rearrangement of the film.", "r²SCAN": 0.0}, {"member": "cell 6, site 133", "note": "Its form lies over another that a wider search found at its site.", "r²SCAN": 0.08}, {"member": "cell 6, site 79", "note": "Its form leaves a lasting rearrangement of the film.", "r²SCAN": -0.02}, {"member": "cell 7, site 116", "note": "Its form leaves a lasting rearrangement of the film. Its form relaxes to another structure in HSE06.", "r²SCAN": -0.01}, {"member": "cell 7, site 121", "r²SCAN": 0.11}, {"member": "cell 7, site 128", "note": "Its form leaves a lasting rearrangement of the film.", "r²SCAN": 0.03}, {"member": "cell 7, site 153", "note": "Its form relaxes to another structure in HSE06.", "r²SCAN": 0.14}]}, {"quantity": "the change from the perfect film in the number of the cell's O other than a hydroxyl's with an initial-state shift of over +0.8 eV at charge +1", "methods_and_checks": ["Plane-wave PAW DFT in VASP 6.6.1, with the potentials In_d, Ga_d_GW, Zn, O and H, at 450 eV, in a periodic amorphous cell of about 72 metal atoms, made self-consistent at the one k-point (¼, ¼, ¼). Each run begins with a rough one in PBEsol, which in a charged cell gives a BRMIX warning, as it starts from neutral atoms. Every run is a single point at a structure that r²SCAN relaxed in our DFT code, in a cell that a learned potential had quenched. A defect's structure is a minimum from a search about one site. It needn't be the lowest there, nor its charge the stable one. The cell has one defect for about 100 O, and a uniform background cancels any charge. Its O are matched to the perfect film's by the least movement, which also names any vacant site, and a distance from the defect is from the nearest of that site and its H. r²SCAN and LAK are meta-GGAs, and HSE06 is a screened hybrid. A shift is a core electron's binding energy, as XPS sees it, less its element's mean in the perfect cell. An initial-state shift has no hole, and is that of the depth of r²SCAN's 1s level, for the metals too. A shift with the hole comes from the cost in total energy of taking an electron from one atom's O 1s, In 3d, Ga 2p or Zn 2p shell and out of the cell, while the valence electrons relax, without spin, and the atoms and the other core electrons are held. That cost less the 1s level's depth is set against its mean over eight O, or two atoms of that metal, drawn at random from the perfect cell, and the difference is added to the initial-state shift. A defect's cell is aligned with the perfect one on the levels of the half of the atoms that lie furthest from the defect. The atoms described are any hydroxyl's O, the nearest metal to any H on metal and, where electrons are trapped, the nearby metal or pair of metals whose spheres gain most s electrons in r²SCAN. Beside an H, those must also match the metals that hold the electrons in our DFT code. If that leaves no O or no metal, the most changed one is added, which is that within 4 Å whose 1s level the defect moves most, up or down. In, Ga and Zn count as bonded to O within 2.65, 2.35 and 2.5 Å, and to H within 2.45, 2.2 and 2.25, and H to O within 1.3. An initial-state shift can have the wrong sign beside a defect: in our first 450 or so defects, r²SCAN's hole added 0.4 to 1.0 eV at a hydroxyl, and took 0.3 to 1.0 eV from a metal with trapped electrons, 0.2 ± 0.1 from a hydride's metal and 0.1 ± 0.2 from an O beside a vacancy. Beside a charged defect that was alone, with no free carriers, the shifts would be roughly 0.2 eV higher for each positive charge and lower for each negative one, which can be 100% of them, and that isn't added. The few drawn atoms leave the zero of the shifts with a hole unsure by about 0.04 eV, or 8% of a shift of 0.5 eV. In five defects' cells, a cutoff of 600 eV or four k-points moved r²SCAN's shifts by at most 0.01 eV, or 2% of their mean size. Between gases, such shifts were within about 5% of those of PySCF with all electrons, though each metal had only two or three gases. No larger cell was tried, and no second code has repeated a film. Against hydroxyls' measured O 1s shifts in eight crystalline hydroxides and oxyhydroxides, r²SCAN's were 14% (0.16 eV) off on average, mostly too small, which passes our bar of 25%. LAK's and HSE06's were 12% off. In amorphous InGaZnO₄, ZnGa₂O₄ and ZnAl₂O₄, seven separations of O 1s from a metal's line, less the same in that metal's own oxide, were 92% (0.23 eV) off in r²SCAN, which misses that bar, though the sources themselves scatter by 0.1 to 0.3 eV. The shifts of metal–metal bonds in GaSe and InSe had the right sign and were 33% too small, but are too few for a test. No shift at a vacancy or a hydride was checked."], "members": [{"member": "cell 1, site 130", "r²SCAN": 0.0}, {"member": "cell 1, site 137", "note": "Its form leaves a lasting rearrangement of the film.", "r²SCAN": 0.0}, {"member": "cell 1, site 141", "r²SCAN": -1.0}, {"member": "cell 2, site 141", "note": "Its form leaves a lasting rearrangement of the film.", "r²SCAN": 0.0}, {"member": "cell 2, site 75", "note": "Its form leaves a lasting rearrangement of the film.", "r²SCAN": -1.0}, {"member": "cell 2, site 77", "r²SCAN": 0.0}, {"member": "cell 2, site 94", "r²SCAN": 0.0}, {"member": "cell 3, site 114", "note": "Its form leaves a lasting rearrangement of the film. Its form relaxes to another structure in HSE06.", "r²SCAN": 0.0}, {"member": "cell 3, site 150", "r²SCAN": 0.0}, {"member": "cell 3, site 85", "r²SCAN": 1.0}, {"member": "cell 3, site 87", "r²SCAN": 1.0}, {"member": "cell 4, site 117", "r²SCAN": 0.0}, {"member": "cell 4, site 123", "r²SCAN": 0.0}, {"member": "cell 4, site 130", "r²SCAN": 0.0}, {"member": "cell 4, site 170", "note": "Its form leaves a lasting rearrangement of the film. Its form lies over another that a wider search found at its site.", "r²SCAN": 0.0}, {"member": "cell 5, site 167", "note": "Its form lies over another that a wider search found at its site.", "r²SCAN": 0.0}, {"member": "cell 5, site 167, from a later search", "r²SCAN": 0.0}, {"member": "cell 5, site 176", "note": "Its form leaves a lasting rearrangement of the film.", "r²SCAN": 0.0}, {"member": "cell 5, site 78", "r²SCAN": 1.0}, {"member": "cell 5, site 95", "note": "Its form leaves a lasting rearrangement of the film. Its form lies over another that a wider search found at its site.", "r²SCAN": 0.0}, {"member": "cell 6, site 122", "r²SCAN": 0.0}, {"member": "cell 6, site 125", "note": "Its form leaves a lasting rearrangement of the film.", "r²SCAN": 0.0}, {"member": "cell 6, site 133", "note": "Its form lies over another that a wider search found at its site.", "r²SCAN": 0.0}, {"member": "cell 6, site 79", "note": "Its form leaves a lasting rearrangement of the film.", "r²SCAN": 0.0}, {"member": "cell 7, site 116", "note": "Its form leaves a lasting rearrangement of the film. Its form relaxes to another structure in HSE06.", "r²SCAN": -1.0}, {"member": "cell 7, site 121", "r²SCAN": 1.0}, {"member": "cell 7, site 128", "note": "Its form leaves a lasting rearrangement of the film.", "r²SCAN": 0.0}, {"member": "cell 7, site 153", "note": "Its form relaxes to another structure in HSE06.", "r²SCAN": 0.0}]}, {"quantity": "the In 3d shift of the nearest metal to an H on metal at charge −1, with the hole, in eV", "methods_and_checks": ["Plane-wave PAW DFT in VASP 6.6.1, with the potentials In_d, Ga_d_GW, Zn, O and H, at 450 eV, in a periodic amorphous cell of about 72 metal atoms, made self-consistent at the one k-point (¼, ¼, ¼). Each run begins with a rough one in PBEsol, which in a charged cell gives a BRMIX warning, as it starts from neutral atoms. Every run is a single point at a structure that r²SCAN relaxed in our DFT code, in a cell that a learned potential had quenched. A defect's structure is a minimum from a search about one site. It needn't be the lowest there, nor its charge the stable one. The cell has one defect for about 100 O, and a uniform background cancels any charge. Its O are matched to the perfect film's by the least movement, which also names any vacant site, and a distance from the defect is from the nearest of that site and its H. r²SCAN and LAK are meta-GGAs, and HSE06 is a screened hybrid. A shift is a core electron's binding energy, as XPS sees it, less its element's mean in the perfect cell. An initial-state shift has no hole, and is that of the depth of r²SCAN's 1s level, for the metals too. A shift with the hole comes from the cost in total energy of taking an electron from one atom's O 1s, In 3d, Ga 2p or Zn 2p shell and out of the cell, while the valence electrons relax, without spin, and the atoms and the other core electrons are held. That cost less the 1s level's depth is set against its mean over eight O, or two atoms of that metal, drawn at random from the perfect cell, and the difference is added to the initial-state shift. A defect's cell is aligned with the perfect one on the levels of the half of the atoms that lie furthest from the defect. The atoms described are any hydroxyl's O, the nearest metal to any H on metal and, where electrons are trapped, the nearby metal or pair of metals whose spheres gain most s electrons in r²SCAN. Beside an H, those must also match the metals that hold the electrons in our DFT code. If that leaves no O or no metal, the most changed one is added, which is that within 4 Å whose 1s level the defect moves most, up or down. In, Ga and Zn count as bonded to O within 2.65, 2.35 and 2.5 Å, and to H within 2.45, 2.2 and 2.25, and H to O within 1.3. An initial-state shift can have the wrong sign beside a defect: in our first 450 or so defects, r²SCAN's hole added 0.4 to 1.0 eV at a hydroxyl, and took 0.3 to 1.0 eV from a metal with trapped electrons, 0.2 ± 0.1 from a hydride's metal and 0.1 ± 0.2 from an O beside a vacancy. Beside a charged defect that was alone, with no free carriers, the shifts would be roughly 0.2 eV higher for each positive charge and lower for each negative one, which can be 100% of them, and that isn't added. The few drawn atoms leave the zero of the shifts with a hole unsure by about 0.04 eV, or 8% of a shift of 0.5 eV. In five defects' cells, a cutoff of 600 eV or four k-points moved r²SCAN's shifts by at most 0.01 eV, or 2% of their mean size. Between gases, such shifts were within about 5% of those of PySCF with all electrons, though each metal had only two or three gases. No larger cell was tried, and no second code has repeated a film. Against hydroxyls' measured O 1s shifts in eight crystalline hydroxides and oxyhydroxides, r²SCAN's were 14% (0.16 eV) off on average, mostly too small, which passes our bar of 25%. LAK's and HSE06's were 12% off. In amorphous InGaZnO₄, ZnGa₂O₄ and ZnAl₂O₄, seven separations of O 1s from a metal's line, less the same in that metal's own oxide, were 92% (0.23 eV) off in r²SCAN, which misses that bar, though the sources themselves scatter by 0.1 to 0.3 eV. The shifts of metal–metal bonds in GaSe and InSe had the right sign and were 33% too small, but are too few for a test. No shift at a vacancy or a hydride was checked."], "members": [{"member": "cell 1, site 130, In 16 (5 O and 1 H)", "note": "Its form is of a sort that usually isn't the lowest at this charge.", "r²SCAN": -0.28, "LAK": -0.3, "HSE06": -0.33}, {"member": "cell 1, site 137, In 28 (5 O and 1 H)", "note": "Its form is of a sort that usually isn't the lowest at this charge.", "r²SCAN": -0.4, "LAK": -0.43, "HSE06": -0.45}, {"member": "cell 1, site 141, In 39 (5 O and 1 H)", "note": "Its form is of a sort that usually isn't the lowest at this charge.", "r²SCAN": 0.02, "LAK": 0.04, "HSE06": -0.03}, {"member": "cell 2, site 141, In 15 (5 O and 1 H)", "note": "Its form leaves a lasting rearrangement of the film. Its form is of a sort that usually isn't the lowest at this charge.", "r²SCAN": 0.0, "LAK": -0.01, "HSE06": 0.0}, {"member": "cell 2, site 75, In 48 (5 O and 1 H)", "note": "Its form is of a sort that usually isn't the lowest at this charge.", "r²SCAN": 0.11, "LAK": 0.08, "HSE06": 0.1}, {"member": "cell 2, site 94, In 16 (5 O and 1 H)", "note": "Its form leaves a lasting rearrangement of the film. Its form is of a sort that usually isn't the lowest at this charge.", "r²SCAN": -0.57, "LAK": -0.62, "HSE06": -0.61}, {"member": "cell 3, site 114, In 6 (4 O and 1 H)", "note": "Its form is of a sort that usually isn't the lowest at this charge.", "r²SCAN": -0.05, "LAK": -0.07, "HSE06": -0.06}, {"note": "Its form leaves a lasting rearrangement of the film. Its form is of a sort that usually isn't the lowest at this charge.", "r²SCAN": -0.16, "LAK": -0.19, "HSE06": -0.17}, {"member": "cell 3, site 85, In 21 (5 O and 1 H)", "note": "Its form is of a sort that usually isn't the lowest at this charge.", "r²SCAN": -0.18, "LAK": -0.2, "HSE06": -0.19}, {"member": "cell 3, site 87, In 15 (5 O and 1 H)", "note": "Its form is of a sort that usually isn't the lowest at this charge.", "r²SCAN": -0.17, "LAK": -0.16, "HSE06": -0.19}, {"member": "cell 4, site 117, In 51 (5 O and 1 H)", "note": "Its form is of a sort that usually isn't the lowest at this charge.", "r²SCAN": -0.04, "LAK": -0.04, "HSE06": -0.06}, {"member": "cell 4, site 123, In 18 (4 O and 1 H)", "note": "Its form leaves a lasting rearrangement of the film. Its form is of a sort that usually isn't the lowest at this charge.", "r²SCAN": 0.2, "LAK": 0.2, "HSE06": 0.21}, {"member": "cell 4, site 130, In 20 (5 O and 1 H)", "note": "Its form is of a sort that usually isn't the lowest at this charge.", "LAK": -0.4, "HSE06": -0.42}, {"member": "cell 4, site 170, In 5 (4 O and 1 H)", "note": "Its form is of a sort that usually isn't the lowest at this charge.", "r²SCAN": 0.18, "LAK": 0.2, "HSE06": 0.18}, {"member": "cell 5, site 167, In 32 (4 O and 1 H)", "note": "Its form is of a sort that usually isn't the lowest at this charge.", "r²SCAN": 0.25, "LAK": 0.26, "HSE06": 0.27}, {"member": "cell 5, site 176, In 56 (5 O and 1 H)", "note": "Its form is of a sort that usually isn't the lowest at this charge.", "r²SCAN": 0.01, "LAK": 0.01, "HSE06": 0.01}, {"member": "cell 5, site 78, In 54 (4 O and 1 H)", "note": "Its form is of a sort that usually isn't the lowest at this charge.", "r²SCAN": -0.33, "LAK": -0.33, "HSE06": -0.36}, {"member": "cell 6, site 122, In 57 (5 O and 1 H)", "note": "Its form is of a sort that usually isn't the lowest at this charge.", "r²SCAN": -0.4, "LAK": -0.44, "HSE06": -0.42}, {"member": "cell 6, site 133, In 36 (5 O and 1 H)", "note": "Its form is of a sort that usually isn't the lowest at this charge. Its form relaxes to another structure in HSE06.", "LAK": -0.42, "HSE06": -0.43}, {"member": "cell 6, site 79, In 1 (4 O and 1 H)", "note": "Its form is of a sort that usually isn't the lowest at this charge.", "r²SCAN": -0.05, "LAK": -0.1, "HSE06": -0.06}, {"member": "cell 7, site 116, In 51 (5 O and 1 H)", "note": "Its form is of a sort that usually isn't the lowest at this charge. Its form relaxes to another structure in HSE06.", "r²SCAN": 0.01, "LAK": -0.01, "HSE06": -0.02}, {"member": "cell 7, site 121, In 49 (4 O and 1 H)", "note": "Its form leaves a lasting rearrangement of the film. Its form is of a sort that usually isn't the lowest at this charge.", "r²SCAN": 0.05, "LAK": 0.01, "HSE06": 0.03}, {"member": "cell 7, site 153, In 29 (4 O and 1 H)", "note": "Its form leaves a lasting rearrangement of the film. Its form lies over another that a wider search found at its site. Its form is of a sort that usually isn't the lowest at this charge.", "r²SCAN": 0.08, "LAK": 0.07, "HSE06": 0.06}, {"member": "cell 7, site 153, from a later search, In 29 (4 O and 1 H)", "note": "Its form leaves a lasting rearrangement of the film. Its form is of a sort that usually isn't the lowest at this charge.", "r²SCAN": 0.33, "LAK": 0.33, "HSE06": 0.32}]}, {"quantity": "the In 3d shift of a metal with a share of the trapped electrons at charge −1 (with two electrons trapped on metals), with the hole, in eV", "methods_and_checks": ["Plane-wave PAW DFT in VASP 6.6.1, with the potentials In_d, Ga_d_GW, Zn, O and H, at 450 eV, in a periodic amorphous cell of about 72 metal atoms, made self-consistent at the one k-point (¼, ¼, ¼). Each run begins with a rough one in PBEsol, which in a charged cell gives a BRMIX warning, as it starts from neutral atoms. Every run is a single point at a structure that r²SCAN relaxed in our DFT code, in a cell that a learned potential had quenched. A defect's structure is a minimum from a search about one site. It needn't be the lowest there, nor its charge the stable one. The cell has one defect for about 100 O, and a uniform background cancels any charge. Its O are matched to the perfect film's by the least movement, which also names any vacant site, and a distance from the defect is from the nearest of that site and its H. r²SCAN and LAK are meta-GGAs, and HSE06 is a screened hybrid. A shift is a core electron's binding energy, as XPS sees it, less its element's mean in the perfect cell. An initial-state shift has no hole, and is that of the depth of r²SCAN's 1s level, for the metals too. A shift with the hole comes from the cost in total energy of taking an electron from one atom's O 1s, In 3d, Ga 2p or Zn 2p shell and out of the cell, while the valence electrons relax, without spin, and the atoms and the other core electrons are held. That cost less the 1s level's depth is set against its mean over eight O, or two atoms of that metal, drawn at random from the perfect cell, and the difference is added to the initial-state shift. A defect's cell is aligned with the perfect one on the levels of the half of the atoms that lie furthest from the defect. The atoms described are any hydroxyl's O, the nearest metal to any H on metal and, where electrons are trapped, the nearby metal or pair of metals whose spheres gain most s electrons in r²SCAN. Beside an H, those must also match the metals that hold the electrons in our DFT code. If that leaves no O or no metal, the most changed one is added, which is that within 4 Å whose 1s level the defect moves most, up or down. In, Ga and Zn count as bonded to O within 2.65, 2.35 and 2.5 Å, and to H within 2.45, 2.2 and 2.25, and H to O within 1.3. An initial-state shift can have the wrong sign beside a defect: in our first 450 or so defects, r²SCAN's hole added 0.4 to 1.0 eV at a hydroxyl, and took 0.3 to 1.0 eV from a metal with trapped electrons, 0.2 ± 0.1 from a hydride's metal and 0.1 ± 0.2 from an O beside a vacancy. Beside a charged defect that was alone, with no free carriers, the shifts would be roughly 0.2 eV higher for each positive charge and lower for each negative one, which can be 100% of them, and that isn't added. The few drawn atoms leave the zero of the shifts with a hole unsure by about 0.04 eV, or 8% of a shift of 0.5 eV. In five defects' cells, a cutoff of 600 eV or four k-points moved r²SCAN's shifts by at most 0.01 eV, or 2% of their mean size. Between gases, such shifts were within about 5% of those of PySCF with all electrons, though each metal had only two or three gases. No larger cell was tried, and no second code has repeated a film. Against hydroxyls' measured O 1s shifts in eight crystalline hydroxides and oxyhydroxides, r²SCAN's were 14% (0.16 eV) off on average, mostly too small, which passes our bar of 25%. LAK's and HSE06's were 12% off. In amorphous InGaZnO₄, ZnGa₂O₄ and ZnAl₂O₄, seven separations of O 1s from a metal's line, less the same in that metal's own oxide, were 92% (0.23 eV) off in r²SCAN, which misses that bar, though the sources themselves scatter by 0.1 to 0.3 eV. The shifts of metal–metal bonds in GaSe and InSe had the right sign and were 33% too small, but are too few for a test. No shift at a vacancy or a hydride was checked."], "members": [{"member": "cell 1, site 130, In 16 (5 O)", "note": "Its form is shallow in r²SCAN, and may ionise in a larger cell. Its form is of a sort that in HSE06 is almost never as stable as charge +1, except in Ga-rich films with no In.", "r²SCAN": -0.64, "LAK": -0.71, "HSE06": -0.76}, {"member": "cell 1, site 130, In 3 (3 O)", "note": "Its form is shallow in r²SCAN, and may ionise in a larger cell. Its form is of a sort that in HSE06 is almost never as stable as charge +1, except in Ga-rich films with no In.", "r²SCAN": -0.36, "HSE06": -0.45}, {"member": "cell 1, site 137, In 47 (3 O)", "note": "Its form is shallow in r²SCAN, and may ionise in a larger cell. Its form leaves a lasting rearrangement of the film. Its form is of a sort that in HSE06 is almost never as stable as charge +1, except in Ga-rich films with no In.", "r²SCAN": -0.48, "LAK": -0.48, "HSE06": -0.58}, {"member": "cell 1, site 141, In 8 (3 O)", "note": "Its form is shallow in r²SCAN, and may ionise in a larger cell. Its form is of a sort that in HSE06 is almost never as stable as charge +1, except in Ga-rich films with no In.", "r²SCAN": -0.46, "LAK": -0.5, "HSE06": -0.58}, {"member": "cell 1, site 161, In 7 (3 O)", "note": "Its form is shallow in r²SCAN, and may ionise in a larger cell. Its form leaves a lasting rearrangement of the film. Its form is of a sort that in HSE06 is almost never as stable as charge +1, except in Ga-rich films with no In.", "r²SCAN": -0.43, "LAK": -0.49, "HSE06": -0.61}, {"member": "cell 1, site 161, from a search for H on metal, In 7 (3 O)", "note": "Its form is shallow in r²SCAN, and may ionise in a larger cell. Its form leaves a lasting rearrangement of the film. Its form is of a sort that in HSE06 is almost never as stable as charge +1, except in Ga-rich films with no In. Its form relaxes to another structure in HSE06.", "r²SCAN": -0.22, "LAK": -0.24, "HSE06": -0.3}, {"member": "cell 2, site 141, In 35 (4 O)", "note": "Its form is shallow in r²SCAN, and may ionise in a larger cell. Its form leaves a lasting rearrangement of the film. Its form is of a sort that in HSE06 is almost never as stable as charge +1, except in Ga-rich films with no In.", "r²SCAN": -0.12, "LAK": -0.17, "HSE06": -0.16}, {"member": "cell 2, site 141, In 4 (4 O)", "note": "Its form is shallow in r²SCAN, and may ionise in a larger cell. Its form leaves a lasting rearrangement of the film. Its form is of a sort that in HSE06 is almost never as stable as charge +1, except in Ga-rich films with no In.", "r²SCAN": -0.27, "HSE06": -0.33}, {"member": "cell 2, site 75, In 48 (4 O)", "note": "Its form is shallow in r²SCAN, and may ionise in a larger cell. Its form is of a sort that in HSE06 is almost never as stable as charge +1, except in Ga-rich films with no In.", "r²SCAN": -0.25, "LAK": -0.33, "HSE06": -0.37}, {"member": "cell 2, site 77, In 45 (4 O)", "note": "Its form leaves a lasting rearrangement of the film. Its form lies over another that a wider search found at its site. Its form is of a sort that in HSE06 is almost never as stable as charge +1, except in Ga-rich films with no In.", "r²SCAN": -0.2, "LAK": -0.2, "HSE06": -0.24}, {"member": "cell 2, site 77, In 53 (4 O)", "note": "Its form leaves a lasting rearrangement of the film. Its form lies over another that a wider search found at its site. Its form is of a sort that in HSE06 is almost never as stable as charge +1, except in Ga-rich films with no In.", "r²SCAN": -0.17, "LAK": -0.23, "HSE06": -0.2}, {"member": "cell 2, site 94, In 35 (4 O)", "note": "Its form leaves a lasting rearrangement of the film. Its form is of a sort that in HSE06 is almost never as stable as charge +1, except in Ga-rich films with no In.", "r²SCAN": -0.14, "LAK": -0.16, "HSE06": -0.18}, {"member": "cell 2, site 94, In 45 (4 O)", "note": "Its form leaves a lasting rearrangement of the film. Its form is of a sort that in HSE06 is almost never as stable as charge +1, except in Ga-rich films with no In.", "r²SCAN": -0.12, "LAK": -0.16}, {"member": "cell 3, site 114, In 6 (4 O)", "note": "Its form is shallow in r²SCAN, and may ionise in a larger cell. Its form leaves a lasting rearrangement of the film. Its form is of a sort that in HSE06 is almost never as stable as charge +1, except in Ga-rich films with no In.", "r²SCAN": -0.08, "LAK": -0.08, "HSE06": -0.13}, {"note": "Its form is shallow in r²SCAN, and may ionise in a larger cell. Its form leaves a lasting rearrangement of the film. Its form is of a sort that in HSE06 is almost never as stable as charge +1, except in Ga-rich films with no In."}, {"member": "cell 3, site 85, In 26 (3 O)", "note": "Its form is shallow in r²SCAN, and may ionise in a larger cell. Its form is of a sort that in HSE06 is almost never as stable as charge +1, except in Ga-rich films with no In.", "r²SCAN": -0.31, "LAK": -0.35, "HSE06": -0.34}, {"member": "cell 3, site 85, In 53 (4 O)", "note": "Its form is shallow in r²SCAN, and may ionise in a larger cell. Its form is of a sort that in HSE06 is almost never as stable as charge +1, except in Ga-rich films with no In.", "r²SCAN": -0.09, "LAK": -0.11, "HSE06": -0.07}, {"member": "cell 3, site 87, In 47 (3 O)", "note": "Its form is shallow in r²SCAN, and may ionise in a larger cell. Its form is of a sort that in HSE06 is almost never as stable as charge +1, except in Ga-rich films with no In.", "r²SCAN": -0.74, "LAK": -0.83, "HSE06": -0.9}, {"member": "cell 4, site 117, In 2 (4 O)", "note": "Its form is shallow in r²SCAN, and may ionise in a larger cell. Its form is of a sort that in HSE06 is almost never as stable as charge +1, except in Ga-rich films with no In.", "r²SCAN": -0.32, "LAK": -0.33}, {"member": "cell 4, site 123, In 2 (5 O)", "note": "Its form is shallow in r²SCAN, and may ionise in a larger cell. Its form is of a sort that in HSE06 is almost never as stable as charge +1, except in Ga-rich films with no In.", "LAK": -0.4, "HSE06": -0.52}, {"member": "cell 4, site 123, In 54 (4 O)", "note": "Its form is shallow in r²SCAN, and may ionise in a larger cell. Its form is of a sort that in HSE06 is almost never as stable as charge +1, except in Ga-rich films with no In.", "r²SCAN": -0.9, "LAK": -1.01, "HSE06": -1.05}, {"member": "cell 4, site 130, In 21 (4 O)", "note": "Its form leaves a lasting rearrangement of the film. Its form lies over another that a wider search found at its site. Its form is of a sort that in HSE06 is almost never as stable as charge +1, except in Ga-rich films with no In.", "r²SCAN": -0.19, "LAK": -0.19, "HSE06": -0.23}, {"member": "cell 4, site 170, In 42 (4 O)", "note": "Its form is shallow in r²SCAN, and may ionise in a larger cell. Its form leaves a lasting rearrangement of the film. Its form is of a sort that in HSE06 is almost never as stable as charge +1, except in Ga-rich films with no In.", "r²SCAN": -0.66, "LAK": -0.64, "HSE06": -0.74}, {"member": "cell 5, site 167, In 7 (5 O)", "note": "Its form is shallow in r²SCAN, and may ionise in a larger cell. Its form leaves a lasting rearrangement of the film. Its form lies over another that a wider search found at its site. Its form is of a sort that in HSE06 is almost never as stable as charge +1, except in Ga-rich films with no In.", "r²SCAN": -0.62, "LAK": -0.62, "HSE06": -0.75}, {"member": "cell 5, site 167, from a search of the whole cell, In 7 (3 O)", "note": "Its form is shallow in r²SCAN, and may ionise in a larger cell. Its form is of a sort that in HSE06 is almost never as stable as charge +1, except in Ga-rich films with no In.", "r²SCAN": -0.13, "LAK": -0.11}, {"member": "cell 5, site 176, In 11 (4 O)", "note": "Its form leaves a lasting rearrangement of the film. Its form is of a sort that in HSE06 is almost never as stable as charge +1, except in Ga-rich films with no In.", "r²SCAN": -0.31, "LAK": -0.35, "HSE06": -0.33}, {"member": "cell 5, site 176, In 24 (5 O)", "note": "Its form leaves a lasting rearrangement of the film. Its form is of a sort that in HSE06 is almost never as stable as charge +1, except in Ga-rich films with no In.", "r²SCAN": 0.0, "LAK": 0.0, "HSE06": -0.03}, {"member": "cell 5, site 78, In 37 (5 O)", "note": "Its form is shallow in r²SCAN, and may ionise in a larger cell. Its form is of a sort that in HSE06 is almost never as stable as charge +1, except in Ga-rich films with no In.", "r²SCAN": -0.5, "LAK": -0.53, "HSE06": -0.59}, {"member": "cell 5, site 78, In 53 (4 O)", "note": "Its form is shallow in r²SCAN, and may ionise in a larger cell. Its form is of a sort that in HSE06 is almost never as stable as charge +1, except in Ga-rich films with no In.", "r²SCAN": -0.31, "LAK": -0.37}, {"member": "cell 5, site 95, In 49 (4 O)", "note": "Its form leaves a lasting rearrangement of the film. Its form is of a sort that in HSE06 is almost never as stable as charge +1, except in Ga-rich films with no In.", "r²SCAN": -0.06, "LAK": -0.08, "HSE06": -0.06}, {"member": "cell 5, site 95, In 7 (4 O)", "note": "Its form leaves a lasting rearrangement of the film. Its form is of a sort that in HSE06 is almost never as stable as charge +1, except in Ga-rich films with no In.", "r²SCAN": -0.07, "LAK": -0.07, "HSE06": -0.06}, {"member": "cell 6, site 122, In 3 (4 O)", "note": "Its form is shallow in r²SCAN, and may ionise in a larger cell. Its form is of a sort that in HSE06 is almost never as stable as charge +1, except in Ga-rich films with no In.", "r²SCAN": -0.48, "LAK": -0.52, "HSE06": -0.55}, {"member": "cell 6, site 122, In 5 (5 O)", "note": "Its form is shallow in r²SCAN, and may ionise in a larger cell. Its form is of a sort that in HSE06 is almost never as stable as charge +1, except in Ga-rich films with no In.", "LAK": -0.44, "HSE06": -0.44}, {"member": "cell 6, site 125, In 41 (3 O)", "note": "Its form leaves a lasting rearrangement of the film. Its form is of a sort that in HSE06 is almost never as stable as charge +1, except in Ga-rich films with no In.", "r²SCAN": -0.25, "HSE06": -0.28}, {"member": "cell 6, site 133, In 25 (4 O)", "note": "Its form is shallow in r²SCAN, and may ionise in a larger cell. Its form is of a sort that in HSE06 is almost never as stable as charge +1, except in Ga-rich films with no In.", "r²SCAN": -0.12, "LAK": -0.17, "HSE06": -0.17}, {"member": "cell 6, site 133, In 36 (4 O)", "note": "Its form is shallow in r²SCAN, and may ionise in a larger cell. Its form is of a sort that in HSE06 is almost never as stable as charge +1, except in Ga-rich films with no In.", "r²SCAN": -0.39, "LAK": -0.42, "HSE06": -0.46}, {"member": "cell 6, site 79, In 50 (4 O)", "note": "Its form is shallow in r²SCAN, and may ionise in a larger cell. Its form leaves a lasting rearrangement of the film. Its form is of a sort that in HSE06 is almost never as stable as charge +1, except in Ga-rich films with no In.", "r²SCAN": 0.0, "LAK": -0.05, "HSE06": -0.04}, {"member": "cell 6, site 79, In 55 (4 O)", "note": "Its form is shallow in r²SCAN, and may ionise in a larger cell. Its form leaves a lasting rearrangement of the film. Its form is of a sort that in HSE06 is almost never as stable as charge +1, except in Ga-rich films with no In.", "r²SCAN": -0.44, "LAK": -0.47}, {"member": "cell 7, site 116, In 26 (4 O)", "note": "Its form is shallow in r²SCAN, and may ionise in a larger cell. Its form leaves a lasting rearrangement of the film. Its form is of a sort that in HSE06 is almost never as stable as charge +1, except in Ga-rich films with no In.", "HSE06": -0.21}, {"member": "cell 7, site 121, In 49 (4 O)", "note": "Its form is shallow in r²SCAN, and may ionise in a larger cell. Its form leaves a lasting rearrangement of the film. Its form is of a sort that in HSE06 is almost never as stable as charge +1, except in Ga-rich films with no In.", "LAK": -0.32, "HSE06": -0.33}, {"member": "cell 7, site 128, In 46 (4 O)", "note": "Its form is shallow in r²SCAN, and may ionise in a larger cell. Its form leaves a lasting rearrangement of the film. Its form lies over another that a wider search found at its site. Its form is of a sort that in HSE06 is almost never as stable as charge +1, except in Ga-rich films with no In. Its form relaxes to another structure in HSE06.", "r²SCAN": -0.47, "LAK": -0.53, "HSE06": -0.54}, {"member": "cell 7, site 153, In 12 (5 O)", "note": "Its form lies over another that a wider search found at its site. Its form is of a sort that in HSE06 is almost never as stable as charge +1, except in Ga-rich films with no In.", "r²SCAN": -0.13, "LAK": -0.16, "HSE06": -0.18}, {"member": "cell 7, site 153, In 26 (4 O)", "note": "Its form lies over another that a wider search found at its site. Its form is of a sort that in HSE06 is almost never as stable as charge +1, except in Ga-rich films with no In.", "r²SCAN": -0.31, "LAK": -0.32, "HSE06": -0.35}]}, {"quantity": "the O 1s shift of a hydroxyl's O at charge −1 (with two electrons trapped on metals), with the hole, in eV", "methods_and_checks": ["Plane-wave PAW DFT in VASP 6.6.1, with the potentials In_d, Ga_d_GW, Zn, O and H, at 450 eV, in a periodic amorphous cell of about 72 metal atoms, made self-consistent at the one k-point (¼, ¼, ¼). Each run begins with a rough one in PBEsol, which in a charged cell gives a BRMIX warning, as it starts from neutral atoms. Every run is a single point at a structure that r²SCAN relaxed in our DFT code, in a cell that a learned potential had quenched. A defect's structure is a minimum from a search about one site. It needn't be the lowest there, nor its charge the stable one. The cell has one defect for about 100 O, and a uniform background cancels any charge. Its O are matched to the perfect film's by the least movement, which also names any vacant site, and a distance from the defect is from the nearest of that site and its H. r²SCAN and LAK are meta-GGAs, and HSE06 is a screened hybrid. A shift is a core electron's binding energy, as XPS sees it, less its element's mean in the perfect cell. An initial-state shift has no hole, and is that of the depth of r²SCAN's 1s level, for the metals too. A shift with the hole comes from the cost in total energy of taking an electron from one atom's O 1s, In 3d, Ga 2p or Zn 2p shell and out of the cell, while the valence electrons relax, without spin, and the atoms and the other core electrons are held. That cost less the 1s level's depth is set against its mean over eight O, or two atoms of that metal, drawn at random from the perfect cell, and the difference is added to the initial-state shift. A defect's cell is aligned with the perfect one on the levels of the half of the atoms that lie furthest from the defect. The atoms described are any hydroxyl's O, the nearest metal to any H on metal and, where electrons are trapped, the nearby metal or pair of metals whose spheres gain most s electrons in r²SCAN. Beside an H, those must also match the metals that hold the electrons in our DFT code. If that leaves no O or no metal, the most changed one is added, which is that within 4 Å whose 1s level the defect moves most, up or down. In, Ga and Zn count as bonded to O within 2.65, 2.35 and 2.5 Å, and to H within 2.45, 2.2 and 2.25, and H to O within 1.3. An initial-state shift can have the wrong sign beside a defect: in our first 450 or so defects, r²SCAN's hole added 0.4 to 1.0 eV at a hydroxyl, and took 0.3 to 1.0 eV from a metal with trapped electrons, 0.2 ± 0.1 from a hydride's metal and 0.1 ± 0.2 from an O beside a vacancy. Beside a charged defect that was alone, with no free carriers, the shifts would be roughly 0.2 eV higher for each positive charge and lower for each negative one, which can be 100% of them, and that isn't added. The few drawn atoms leave the zero of the shifts with a hole unsure by about 0.04 eV, or 8% of a shift of 0.5 eV. In five defects' cells, a cutoff of 600 eV or four k-points moved r²SCAN's shifts by at most 0.01 eV, or 2% of their mean size. Between gases, such shifts were within about 5% of those of PySCF with all electrons, though each metal had only two or three gases. No larger cell was tried, and no second code has repeated a film. Against hydroxyls' measured O 1s shifts in eight crystalline hydroxides and oxyhydroxides, r²SCAN's were 14% (0.16 eV) off on average, mostly too small, which passes our bar of 25%. LAK's and HSE06's were 12% off. In amorphous InGaZnO₄, ZnGa₂O₄ and ZnAl₂O₄, seven separations of O 1s from a metal's line, less the same in that metal's own oxide, were 92% (0.23 eV) off in r²SCAN, which misses that bar, though the sources themselves scatter by 0.1 to 0.3 eV. The shifts of metal–metal bonds in GaSe and InSe had the right sign and were 33% too small, but are too few for a test. No shift at a vacancy or a hydride was checked."], "members": [{"member": "cell 1, site 130, O 107 (In2Zn)", "note": "Its form is shallow in r²SCAN, and may ionise in a larger cell. Its form is of a sort that in HSE06 is almost never as stable as charge +1, except in Ga-rich films with no In.", "r²SCAN": 1.42, "LAK": 1.54, "HSE06": 1.38}, {"member": "cell 1, site 137, O 172 (In2Zn)", "note": "Its form is shallow in r²SCAN, and may ionise in a larger cell. Its form leaves a lasting rearrangement of the film. Its form is of a sort that in HSE06 is almost never as stable as charge +1, except in Ga-rich films with no In.", "r²SCAN": 2.17, "LAK": 2.29, "HSE06": 2.18}, {"member": "cell 1, site 141, O 142 (In3)", "note": "Its form is shallow in r²SCAN, and may ionise in a larger cell. Its form is of a sort that in HSE06 is almost never as stable as charge +1, except in Ga-rich films with no In.", "r²SCAN": 1.23, "LAK": 1.34, "HSE06": 1.15}, {"member": "cell 1, site 161, O 161 (In3)", "note": "Its form is shallow in r²SCAN, and may ionise in a larger cell. Its form leaves a lasting rearrangement of the film. Its form is of a sort that in HSE06 is almost never as stable as charge +1, except in Ga-rich films with no In.", "r²SCAN": 2.2, "LAK": 2.33, "HSE06": 2.19}, {"member": "cell 1, site 161, from a search for H on metal, O 96 (In3)", "note": "Its form is shallow in r²SCAN, and may ionise in a larger cell. Its form leaves a lasting rearrangement of the film. Its form is of a sort that in HSE06 is almost never as stable as charge +1, except in Ga-rich films with no In. Its form relaxes to another structure in HSE06.", "r²SCAN": 1.56, "LAK": 1.6, "HSE06": 1.55}, {"member": "cell 2, site 141, O 137 (In2)", "note": "Its form is shallow in r²SCAN, and may ionise in a larger cell. Its form leaves a lasting rearrangement of the film. Its form is of a sort that in HSE06 is almost never as stable as charge +1, except in Ga-rich films with no In.", "r²SCAN": 1.03, "LAK": 1.15, "HSE06": 1.04}, {"member": "cell 2, site 75, O 102 (In3)", "note": "Its form is shallow in r²SCAN, and may ionise in a larger cell. Its form is of a sort that in HSE06 is almost never as stable as charge +1, except in Ga-rich films with no In.", "r²SCAN": 1.72, "LAK": 1.87, "HSE06": 1.71}, {"member": "cell 2, site 77, O 169 (In3)", "note": "Its form leaves a lasting rearrangement of the film. Its form lies over another that a wider search found at its site. Its form is of a sort that in HSE06 is almost never as stable as charge +1, except in Ga-rich films with no In.", "r²SCAN": 1.32, "LAK": 1.43, "HSE06": 1.34}, {"member": "cell 2, site 94, O 142 (In2Ga)", "note": "Its form leaves a lasting rearrangement of the film. Its form is of a sort that in HSE06 is almost never as stable as charge +1, except in Ga-rich films with no In.", "r²SCAN": 1.34, "LAK": 1.46, "HSE06": 1.34}, {"member": "cell 3, site 114, O 113 (InGa)", "note": "Its form is shallow in r²SCAN, and may ionise in a larger cell. Its form leaves a lasting rearrangement of the film. Its form is of a sort that in HSE06 is almost never as stable as charge +1, except in Ga-rich films with no In.", "LAK": 1.93, "HSE06": 1.76}, {"note": "Its form is shallow in r²SCAN, and may ionise in a larger cell. Its form leaves a lasting rearrangement of the film. Its form is of a sort that in HSE06 is almost never as stable as charge +1, except in Ga-rich films with no In."}, {"member": "cell 3, site 85, O 78 (In3)", "note": "Its form is shallow in r²SCAN, and may ionise in a larger cell. Its form is of a sort that in HSE06 is almost never as stable as charge +1, except in Ga-rich films with no In.", "r²SCAN": 0.45, "LAK": 0.53, "HSE06": 0.4}, {"note": "Its form is shallow in r²SCAN, and may ionise in a larger cell. Its form is of a sort that in HSE06 is almost never as stable as charge +1, except in Ga-rich films with no In.", "r²SCAN": 1.09, "LAK": 1.21, "HSE06": 1.08}, {"member": "cell 4, site 117, O 151 (In2Zn)", "note": "Its form is shallow in r²SCAN, and may ionise in a larger cell. Its form is of a sort that in HSE06 is almost never as stable as charge +1, except in Ga-rich films with no In.", "r²SCAN": 1.36, "LAK": 1.48, "HSE06": 1.35}, {"member": "cell 4, site 123, O 123 (In3)", "note": "Its form is shallow in r²SCAN, and may ionise in a larger cell. Its form is of a sort that in HSE06 is almost never as stable as charge +1, except in Ga-rich films with no In.", "LAK": 2.1, "HSE06": 2.02}, {"member": "cell 4, site 130, O 142 (In2)", "note": "Its form leaves a lasting rearrangement of the film. Its form lies over another that a wider search found at its site. Its form is of a sort that in HSE06 is almost never as stable as charge +1, except in Ga-rich films with no In.", "r²SCAN": 1.88, "LAK": 2.03, "HSE06": 1.9}, {"member": "cell 4, site 170, O 124 (In2)", "note": "Its form is shallow in r²SCAN, and may ionise in a larger cell. Its form leaves a lasting rearrangement of the film. Its form is of a sort that in HSE06 is almost never as stable as charge +1, except in Ga-rich films with no In.", "r²SCAN": 0.75, "LAK": 0.86, "HSE06": 0.74}, {"member": "cell 5, site 167, O 106 (In2Zn)", "note": "Its form is shallow in r²SCAN, and may ionise in a larger cell. Its form leaves a lasting rearrangement of the film. Its form lies over another that a wider search found at its site. Its form is of a sort that in HSE06 is almost never as stable as charge +1, except in Ga-rich films with no In.", "r²SCAN": 1.46, "LAK": 1.55, "HSE06": 1.41}, {"member": "cell 5, site 167, from a search of the whole cell, O 117 (In3)", "note": "Its form is shallow in r²SCAN, and may ionise in a larger cell. Its form is of a sort that in HSE06 is almost never as stable as charge +1, except in Ga-rich films with no In.", "r²SCAN": 1.2, "LAK": 1.3, "HSE06": 1.17}, {"member": "cell 5, site 176, O 106 (In2Zn)", "note": "Its form leaves a lasting rearrangement of the film. Its form is of a sort that in HSE06 is almost never as stable as charge +1, except in Ga-rich films with no In.", "r²SCAN": 1.03, "LAK": 1.15, "HSE06": 1.01}, {"member": "cell 5, site 78, O 119 (In2Ga)", "note": "Its form is shallow in r²SCAN, and may ionise in a larger cell. Its form is of a sort that in HSE06 is almost never as stable as charge +1, except in Ga-rich films with no In.", "r²SCAN": 0.98, "LAK": 1.07, "HSE06": 0.91}, {"member": "cell 5, site 95, O 173 (In2)", "note": "Its form leaves a lasting rearrangement of the film. Its form is of a sort that in HSE06 is almost never as stable as charge +1, except in Ga-rich films with no In.", "r²SCAN": 0.53, "LAK": 0.65, "HSE06": 0.49}, {"member": "cell 6, site 122, O 106 (In2Zn)", "note": "Its form is shallow in r²SCAN, and may ionise in a larger cell. Its form is of a sort that in HSE06 is almost never as stable as charge +1, except in Ga-rich films with no In.", "r²SCAN": 1.46, "LAK": 1.55, "HSE06": 1.4}, {"member": "cell 6, site 125, O 100 (In2Zn)", "note": "Its form leaves a lasting rearrangement of the film. Its form is of a sort that in HSE06 is almost never as stable as charge +1, except in Ga-rich films with no In.", "r²SCAN": 1.14, "LAK": 1.27, "HSE06": 1.1}, {"member": "cell 6, site 133, O 133 (In2)", "note": "Its form is shallow in r²SCAN, and may ionise in a larger cell. Its form is of a sort that in HSE06 is almost never as stable as charge +1, except in Ga-rich films with no In.", "r²SCAN": 0.9, "LAK": 1.01, "HSE06": 0.84}, {"member": "cell 6, site 79, O 88 (In2)", "note": "Its form is shallow in r²SCAN, and may ionise in a larger cell. Its form leaves a lasting rearrangement of the film. Its form is of a sort that in HSE06 is almost never as stable as charge +1, except in Ga-rich films with no In.", "r²SCAN": 0.93, "LAK": 1.04, "HSE06": 0.9}, {"member": "cell 7, site 116, O 106 (In3)", "note": "Its form is shallow in r²SCAN, and may ionise in a larger cell. Its form leaves a lasting rearrangement of the film. Its form is of a sort that in HSE06 is almost never as stable as charge +1, except in Ga-rich films with no In.", "r²SCAN": 1.07, "LAK": 1.17, "HSE06": 1.04}, {"member": "cell 7, site 121, O 147 (In2Zn)", "note": "Its form is shallow in r²SCAN, and may ionise in a larger cell. Its form leaves a lasting rearrangement of the film. Its form is of a sort that in HSE06 is almost never as stable as charge +1, except in Ga-rich films with no In.", "r²SCAN": 0.92, "LAK": 1.05, "HSE06": 0.89}, {"member": "cell 7, site 128, O 94 (In3)", "note": "Its form is shallow in r²SCAN, and may ionise in a larger cell. Its form leaves a lasting rearrangement of the film. Its form lies over another that a wider search found at its site. Its form is of a sort that in HSE06 is almost never as stable as charge +1, except in Ga-rich films with no In. Its form relaxes to another structure in HSE06.", "r²SCAN": 1.54, "LAK": 1.69, "HSE06": 1.55}, {"member": "cell 7, site 153, O 106 (In2Ga)", "note": "Its form lies over another that a wider search found at its site. Its form is of a sort that in HSE06 is almost never as stable as charge +1, except in Ga-rich films with no In.", "r²SCAN": 0.66, "LAK": 0.75, "HSE06": 0.62}]}, {"quantity": "the O 1s shift of a hydroxyl's O at charge +1, with the hole, in eV", "methods_and_checks": ["Plane-wave PAW DFT in VASP 6.6.1, with the potentials In_d, Ga_d_GW, Zn, O and H, at 450 eV, in a periodic amorphous cell of about 72 metal atoms, made self-consistent at the one k-point (¼, ¼, ¼). Each run begins with a rough one in PBEsol, which in a charged cell gives a BRMIX warning, as it starts from neutral atoms. Every run is a single point at a structure that r²SCAN relaxed in our DFT code, in a cell that a learned potential had quenched. A defect's structure is a minimum from a search about one site. It needn't be the lowest there, nor its charge the stable one. The cell has one defect for about 100 O, and a uniform background cancels any charge. Its O are matched to the perfect film's by the least movement, which also names any vacant site, and a distance from the defect is from the nearest of that site and its H. r²SCAN and LAK are meta-GGAs, and HSE06 is a screened hybrid. A shift is a core electron's binding energy, as XPS sees it, less its element's mean in the perfect cell. An initial-state shift has no hole, and is that of the depth of r²SCAN's 1s level, for the metals too. A shift with the hole comes from the cost in total energy of taking an electron from one atom's O 1s, In 3d, Ga 2p or Zn 2p shell and out of the cell, while the valence electrons relax, without spin, and the atoms and the other core electrons are held. That cost less the 1s level's depth is set against its mean over eight O, or two atoms of that metal, drawn at random from the perfect cell, and the difference is added to the initial-state shift. A defect's cell is aligned with the perfect one on the levels of the half of the atoms that lie furthest from the defect. The atoms described are any hydroxyl's O, the nearest metal to any H on metal and, where electrons are trapped, the nearby metal or pair of metals whose spheres gain most s electrons in r²SCAN. Beside an H, those must also match the metals that hold the electrons in our DFT code. If that leaves no O or no metal, the most changed one is added, which is that within 4 Å whose 1s level the defect moves most, up or down. In, Ga and Zn count as bonded to O within 2.65, 2.35 and 2.5 Å, and to H within 2.45, 2.2 and 2.25, and H to O within 1.3. An initial-state shift can have the wrong sign beside a defect: in our first 450 or so defects, r²SCAN's hole added 0.4 to 1.0 eV at a hydroxyl, and took 0.3 to 1.0 eV from a metal with trapped electrons, 0.2 ± 0.1 from a hydride's metal and 0.1 ± 0.2 from an O beside a vacancy. Beside a charged defect that was alone, with no free carriers, the shifts would be roughly 0.2 eV higher for each positive charge and lower for each negative one, which can be 100% of them, and that isn't added. The few drawn atoms leave the zero of the shifts with a hole unsure by about 0.04 eV, or 8% of a shift of 0.5 eV. In five defects' cells, a cutoff of 600 eV or four k-points moved r²SCAN's shifts by at most 0.01 eV, or 2% of their mean size. Between gases, such shifts were within about 5% of those of PySCF with all electrons, though each metal had only two or three gases. No larger cell was tried, and no second code has repeated a film. Against hydroxyls' measured O 1s shifts in eight crystalline hydroxides and oxyhydroxides, r²SCAN's were 14% (0.16 eV) off on average, mostly too small, which passes our bar of 25%. LAK's and HSE06's were 12% off. In amorphous InGaZnO₄, ZnGa₂O₄ and ZnAl₂O₄, seven separations of O 1s from a metal's line, less the same in that metal's own oxide, were 92% (0.23 eV) off in r²SCAN, which misses that bar, though the sources themselves scatter by 0.1 to 0.3 eV. The shifts of metal–metal bonds in GaSe and InSe had the right sign and were 33% too small, but are too few for a test. No shift at a vacancy or a hydride was checked."], "members": [{"member": "cell 1, site 130, O 118 (In2Zn)", "r²SCAN": 2.22, "LAK": 2.36, "HSE06": 2.24}, {"member": "cell 1, site 137, O 106 (In2)", "note": "Its form leaves a lasting rearrangement of the film.", "r²SCAN": 1.44, "LAK": 1.57, "HSE06": 1.43}, {"member": "cell 1, site 141, O 171 (In3)", "r²SCAN": 1.66, "LAK": 1.85, "HSE06": 1.65}, {"member": "cell 2, site 141, O 97 (In2)", "note": "Its form leaves a lasting rearrangement of the film.", "r²SCAN": 1.1, "LAK": 1.26, "HSE06": 1.1}, {"note": "Its form leaves a lasting rearrangement of the film."}, {"member": "cell 2, site 77, O 77 (In2Zn)", "r²SCAN": 1.59, "LAK": 1.73, "HSE06": 1.6}, {"member": "cell 2, site 94, O 94 (In3)", "r²SCAN": 2.32, "LAK": 2.48, "HSE06": 2.35}, {"member": "cell 3, site 114, O 134 (In3)", "note": "Its form leaves a lasting rearrangement of the film. Its form relaxes to another structure in HSE06.", "r²SCAN": 0.79, "LAK": 0.88, "HSE06": 0.79}, {"r²SCAN": 0.99, "LAK": 1.12, "HSE06": 0.98}, {"member": "cell 3, site 85, O 85 (In3)", "r²SCAN": 1.45, "LAK": 1.63, "HSE06": 1.44}, {"member": "cell 3, site 87, O 132 (In3)", "r²SCAN": 1.47, "LAK": 1.6, "HSE06": 1.49}, {"member": "cell 4, site 117, O 151 (In2Zn)", "r²SCAN": 1.9, "LAK": 2.03, "HSE06": 1.93}, {"member": "cell 4, site 123, O 121 (In3)", "r²SCAN": 1.66, "HSE06": 1.69}, {"member": "cell 4, site 130, O 142 (In2)", "r²SCAN": 2.13, "LAK": 2.31, "HSE06": 2.15}, {"member": "cell 4, site 170, O 170 (In2)", "note": "Its form leaves a lasting rearrangement of the film. Its form lies over another that a wider search found at its site.", "r²SCAN": 1.2, "LAK": 1.35, "HSE06": 1.22}, {"member": "cell 5, site 167, O 117 (In3)", "note": "Its form lies over another that a wider search found at its site.", "r²SCAN": 1.29, "LAK": 1.38, "HSE06": 1.3}, {"member": "cell 5, site 167, from a later search, O 108 (InZn)", "r²SCAN": 0.9, "LAK": 1.01, "HSE06": 0.87}, {"member": "cell 5, site 176, O 90 (In2)", "note": "Its form leaves a lasting rearrangement of the film.", "r²SCAN": 1.53, "LAK": 1.68, "HSE06": 1.55}, {"member": "cell 5, site 78, O 77 (In3)", "r²SCAN": 1.99, "HSE06": 2.0}, {"member": "cell 5, site 95, O 171 (In3)", "note": "Its form leaves a lasting rearrangement of the film. Its form lies over another that a wider search found at its site.", "r²SCAN": 1.23, "LAK": 1.36, "HSE06": 1.21}, {"member": "cell 6, site 122, O 106 (In2Zn)", "LAK": 1.95, "HSE06": 1.79}, {"member": "cell 6, site 125, O 169 (InGa)", "note": "Its form leaves a lasting rearrangement of the film.", "r²SCAN": 1.48, "LAK": 1.62, "HSE06": 1.46}, {"member": "cell 6, site 133, O 112 (In3)", "note": "Its form lies over another that a wider search found at its site.", "r²SCAN": 1.9, "LAK": 2.03, "HSE06": 1.92}, {"member": "cell 6, site 79, O 126 (In3)", "note": "Its form leaves a lasting rearrangement of the film.", "r²SCAN": 1.6, "LAK": 1.74, "HSE06": 1.59}, {"member": "cell 7, site 116, O 84 (In2Zn)", "note": "Its form leaves a lasting rearrangement of the film. Its form relaxes to another structure in HSE06.", "r²SCAN": 1.34, "LAK": 1.46, "HSE06": 1.33}, {"member": "cell 7, site 121, O 84 (In2Zn)", "r²SCAN": 1.44, "LAK": 1.56, "HSE06": 1.44}, {"member": "cell 7, site 128, O 143 (In2)", "note": "Its form leaves a lasting rearrangement of the film.", "r²SCAN": 1.36, "LAK": 1.51, "HSE06": 1.38}, {"note": "Its form relaxes to another structure in HSE06.", "r²SCAN": 1.61, "LAK": 1.76, "HSE06": 1.61}]}, {"quantity": "the O 1s shift of the most changed O within 4 Å at charge −1, with the hole, in eV", "methods_and_checks": ["Plane-wave PAW DFT in VASP 6.6.1, with the potentials In_d, Ga_d_GW, Zn, O and H, at 450 eV, in a periodic amorphous cell of about 72 metal atoms, made self-consistent at the one k-point (¼, ¼, ¼). Each run begins with a rough one in PBEsol, which in a charged cell gives a BRMIX warning, as it starts from neutral atoms. Every run is a single point at a structure that r²SCAN relaxed in our DFT code, in a cell that a learned potential had quenched. A defect's structure is a minimum from a search about one site. It needn't be the lowest there, nor its charge the stable one. The cell has one defect for about 100 O, and a uniform background cancels any charge. Its O are matched to the perfect film's by the least movement, which also names any vacant site, and a distance from the defect is from the nearest of that site and its H. r²SCAN and LAK are meta-GGAs, and HSE06 is a screened hybrid. A shift is a core electron's binding energy, as XPS sees it, less its element's mean in the perfect cell. An initial-state shift has no hole, and is that of the depth of r²SCAN's 1s level, for the metals too. A shift with the hole comes from the cost in total energy of taking an electron from one atom's O 1s, In 3d, Ga 2p or Zn 2p shell and out of the cell, while the valence electrons relax, without spin, and the atoms and the other core electrons are held. That cost less the 1s level's depth is set against its mean over eight O, or two atoms of that metal, drawn at random from the perfect cell, and the difference is added to the initial-state shift. A defect's cell is aligned with the perfect one on the levels of the half of the atoms that lie furthest from the defect. The atoms described are any hydroxyl's O, the nearest metal to any H on metal and, where electrons are trapped, the nearby metal or pair of metals whose spheres gain most s electrons in r²SCAN. Beside an H, those must also match the metals that hold the electrons in our DFT code. If that leaves no O or no metal, the most changed one is added, which is that within 4 Å whose 1s level the defect moves most, up or down. In, Ga and Zn count as bonded to O within 2.65, 2.35 and 2.5 Å, and to H within 2.45, 2.2 and 2.25, and H to O within 1.3. An initial-state shift can have the wrong sign beside a defect: in our first 450 or so defects, r²SCAN's hole added 0.4 to 1.0 eV at a hydroxyl, and took 0.3 to 1.0 eV from a metal with trapped electrons, 0.2 ± 0.1 from a hydride's metal and 0.1 ± 0.2 from an O beside a vacancy. Beside a charged defect that was alone, with no free carriers, the shifts would be roughly 0.2 eV higher for each positive charge and lower for each negative one, which can be 100% of them, and that isn't added. The few drawn atoms leave the zero of the shifts with a hole unsure by about 0.04 eV, or 8% of a shift of 0.5 eV. In five defects' cells, a cutoff of 600 eV or four k-points moved r²SCAN's shifts by at most 0.01 eV, or 2% of their mean size. Between gases, such shifts were within about 5% of those of PySCF with all electrons, though each metal had only two or three gases. No larger cell was tried, and no second code has repeated a film. Against hydroxyls' measured O 1s shifts in eight crystalline hydroxides and oxyhydroxides, r²SCAN's were 14% (0.16 eV) off on average, mostly too small, which passes our bar of 25%. LAK's and HSE06's were 12% off. In amorphous InGaZnO₄, ZnGa₂O₄ and ZnAl₂O₄, seven separations of O 1s from a metal's line, less the same in that metal's own oxide, were 92% (0.23 eV) off in r²SCAN, which misses that bar, though the sources themselves scatter by 0.1 to 0.3 eV. The shifts of metal–metal bonds in GaSe and InSe had the right sign and were 33% too small, but are too few for a test. No shift at a vacancy or a hydride was checked."], "members": [{"member": "cell 1, site 130, O 93 (In2Zn)", "note": "Its form is of a sort that usually isn't the lowest at this charge.", "r²SCAN": -0.58, "LAK": -0.58, "HSE06": -0.64}, {"member": "cell 1, site 137, O 129 (In3)", "note": "Its form is of a sort that usually isn't the lowest at this charge.", "r²SCAN": -0.69, "LAK": -0.69, "HSE06": -0.72}, {"member": "cell 1, site 141, O 141 (In4)", "note": "Its form is of a sort that usually isn't the lowest at this charge.", "r²SCAN": 0.1, "LAK": 0.1, "HSE06": 0.09}, {"member": "cell 2, site 141, O 116 (In3)", "note": "Its form leaves a lasting rearrangement of the film. Its form is of a sort that usually isn't the lowest at this charge.", "r²SCAN": -0.19, "LAK": -0.18, "HSE06": -0.18}, {"member": "cell 2, site 75, O 122 (In3Ga)", "note": "Its form is of a sort that usually isn't the lowest at this charge.", "r²SCAN": 0.11, "LAK": 0.1, "HSE06": 0.1}, {"member": "cell 2, site 77, O 163 (In3)", "note": "Its form is of a sort that usually isn't the lowest at this charge.", "r²SCAN": -0.75, "LAK": -0.78, "HSE06": -0.78}, {"member": "cell 2, site 94, O 86 (In3Ga)", "note": "Its form leaves a lasting rearrangement of the film. Its form is of a sort that usually isn't the lowest at this charge.", "r²SCAN": 0.02, "LAK": -0.01, "HSE06": 0.02}, {"member": "cell 3, site 114, O 165 (In4)", "note": "Its form is of a sort that usually isn't the lowest at this charge.", "r²SCAN": 0.39, "LAK": 0.39}, {"note": "Its form leaves a lasting rearrangement of the film. Its form is of a sort that usually isn't the lowest at this charge.", "r²SCAN": 0.16, "HSE06": 0.18}, {"member": "cell 3, site 85, O 78 (In3)", "note": "Its form is of a sort that usually isn't the lowest at this charge.", "HSE06": -0.39}, {"member": "cell 3, site 87, O 88 (In3Ga)", "note": "Its form is of a sort that usually isn't the lowest at this charge.", "r²SCAN": 0.77, "LAK": 0.78, "HSE06": 0.78}, {"member": "cell 4, site 117, O 155 (In3)", "note": "Its form is of a sort that usually isn't the lowest at this charge.", "r²SCAN": -0.43, "HSE06": -0.44}, {"member": "cell 4, site 123, O 108 (In3Zn)", "note": "Its form leaves a lasting rearrangement of the film. Its form is of a sort that usually isn't the lowest at this charge.", "r²SCAN": 0.49, "LAK": 0.45, "HSE06": 0.52}, {"member": "cell 4, site 130, O 152 (In3Ga)", "note": "Its form is of a sort that usually isn't the lowest at this charge.", "r²SCAN": -0.05, "LAK": -0.08, "HSE06": -0.05}, {"member": "cell 4, site 170, O 77 (In3)", "note": "Its form is of a sort that usually isn't the lowest at this charge.", "r²SCAN": -0.83, "LAK": -0.87, "HSE06": -0.86}, {"member": "cell 5, site 167, O 167 (In3Zn)", "note": "Its form is of a sort that usually isn't the lowest at this charge.", "r²SCAN": -0.24, "HSE06": -0.28}, {"member": "cell 5, site 176, O 94 (In4)", "note": "Its form is of a sort that usually isn't the lowest at this charge.", "r²SCAN": 0.1, "LAK": 0.1, "HSE06": 0.09}, {"member": "cell 5, site 78, O 107 (In3)", "note": "Its form is of a sort that usually isn't the lowest at this charge.", "r²SCAN": -0.39, "HSE06": -0.42}, {"member": "cell 5, site 95, O 101 (In2Ga)", "note": "Its form is of a sort that usually isn't the lowest at this charge.", "r²SCAN": -0.03, "LAK": -0.04, "HSE06": -0.04}, {"member": "cell 6, site 122, O 152 (In3Ga)", "note": "Its form is of a sort that usually isn't the lowest at this charge.", "r²SCAN": 0.35, "LAK": 0.36, "HSE06": 0.33}, {"member": "cell 6, site 125, O 159 (In2Zn2)", "note": "Its form is of a sort that usually isn't the lowest at this charge. Its form relaxes to another structure in HSE06.", "r²SCAN": -0.62, "LAK": -0.67, "HSE06": -0.72}, {"member": "cell 6, site 133, O 114 (In3Ga)", "note": "Its form is of a sort that usually isn't the lowest at this charge. Its form relaxes to another structure in HSE06.", "r²SCAN": 0.25, "LAK": 0.24, "HSE06": 0.25}, {"member": "cell 6, site 79, O 156 (In3)", "note": "Its form is of a sort that usually isn't the lowest at this charge.", "r²SCAN": -0.36, "LAK": -0.36, "HSE06": -0.39}, {"member": "cell 7, site 116, O 75 (In2GaZn)", "note": "Its form is of a sort that usually isn't the lowest at this charge. Its form relaxes to another structure in HSE06.", "r²SCAN": 0.53, "LAK": 0.52, "HSE06": 0.52}, {"member": "cell 7, site 121, O 103 (InGaZn)", "note": "Its form leaves a lasting rearrangement of the film. Its form is of a sort that usually isn't the lowest at this charge.", "r²SCAN": 0.01, "LAK": -0.01, "HSE06": -0.03}, {"member": "cell 7, site 128, O 128 (In2Ga)", "note": "Its form is of a sort that usually isn't the lowest at this charge. Its form relaxes to another structure in HSE06.", "r²SCAN": -0.09, "LAK": -0.07, "HSE06": -0.1}, {"member": "cell 7, site 153, O 93 (In3)", "note": "Its form leaves a lasting rearrangement of the film. Its form lies over another that a wider search found at its site. Its form is of a sort that usually isn't the lowest at this charge.", "r²SCAN": -0.66, "LAK": -0.66, "HSE06": -0.68}, {"member": "cell 7, site 153, from a later search, O 172 (In3)", "note": "Its form leaves a lasting rearrangement of the film. Its form is of a sort that usually isn't the lowest at this charge.", "r²SCAN": -0.43, "LAK": -0.45, "HSE06": -0.44}]}, {"quantity": "the Zn 2p shift of the most changed metal within 4 Å at charge +1, with the hole, in eV", "methods_and_checks": ["Plane-wave PAW DFT in VASP 6.6.1, with the potentials In_d, Ga_d_GW, Zn, O and H, at 450 eV, in a periodic amorphous cell of about 72 metal atoms, made self-consistent at the one k-point (¼, ¼, ¼). Each run begins with a rough one in PBEsol, which in a charged cell gives a BRMIX warning, as it starts from neutral atoms. Every run is a single point at a structure that r²SCAN relaxed in our DFT code, in a cell that a learned potential had quenched. A defect's structure is a minimum from a search about one site. It needn't be the lowest there, nor its charge the stable one. The cell has one defect for about 100 O, and a uniform background cancels any charge. Its O are matched to the perfect film's by the least movement, which also names any vacant site, and a distance from the defect is from the nearest of that site and its H. r²SCAN and LAK are meta-GGAs, and HSE06 is a screened hybrid. A shift is a core electron's binding energy, as XPS sees it, less its element's mean in the perfect cell. An initial-state shift has no hole, and is that of the depth of r²SCAN's 1s level, for the metals too. A shift with the hole comes from the cost in total energy of taking an electron from one atom's O 1s, In 3d, Ga 2p or Zn 2p shell and out of the cell, while the valence electrons relax, without spin, and the atoms and the other core electrons are held. That cost less the 1s level's depth is set against its mean over eight O, or two atoms of that metal, drawn at random from the perfect cell, and the difference is added to the initial-state shift. A defect's cell is aligned with the perfect one on the levels of the half of the atoms that lie furthest from the defect. The atoms described are any hydroxyl's O, the nearest metal to any H on metal and, where electrons are trapped, the nearby metal or pair of metals whose spheres gain most s electrons in r²SCAN. Beside an H, those must also match the metals that hold the electrons in our DFT code. If that leaves no O or no metal, the most changed one is added, which is that within 4 Å whose 1s level the defect moves most, up or down. In, Ga and Zn count as bonded to O within 2.65, 2.35 and 2.5 Å, and to H within 2.45, 2.2 and 2.25, and H to O within 1.3. An initial-state shift can have the wrong sign beside a defect: in our first 450 or so defects, r²SCAN's hole added 0.4 to 1.0 eV at a hydroxyl, and took 0.3 to 1.0 eV from a metal with trapped electrons, 0.2 ± 0.1 from a hydride's metal and 0.1 ± 0.2 from an O beside a vacancy. Beside a charged defect that was alone, with no free carriers, the shifts would be roughly 0.2 eV higher for each positive charge and lower for each negative one, which can be 100% of them, and that isn't added. The few drawn atoms leave the zero of the shifts with a hole unsure by about 0.04 eV, or 8% of a shift of 0.5 eV. In five defects' cells, a cutoff of 600 eV or four k-points moved r²SCAN's shifts by at most 0.01 eV, or 2% of their mean size. Between gases, such shifts were within about 5% of those of PySCF with all electrons, though each metal had only two or three gases. No larger cell was tried, and no second code has repeated a film. Against hydroxyls' measured O 1s shifts in eight crystalline hydroxides and oxyhydroxides, r²SCAN's were 14% (0.16 eV) off on average, mostly too small, which passes our bar of 25%. LAK's and HSE06's were 12% off. In amorphous InGaZnO₄, ZnGa₂O₄ and ZnAl₂O₄, seven separations of O 1s from a metal's line, less the same in that metal's own oxide, were 92% (0.23 eV) off in r²SCAN, which misses that bar, though the sources themselves scatter by 0.1 to 0.3 eV. The shifts of metal–metal bonds in GaSe and InSe had the right sign and were 33% too small, but are too few for a test. No shift at a vacancy or a hydride was checked."], "members": [{"member": "cell 1, site 130, Zn 69 (4 O)", "r²SCAN": 0.35, "LAK": 0.37}, {"member": "cell 2, site 77, Zn 69 (5 O)", "r²SCAN": 0.44, "LAK": 0.48, "HSE06": 0.46}, {"LAK": 0.17, "HSE06": 0.14}, {"member": "cell 3, site 87, Zn 68 (4 O)", "r²SCAN": 0.14, "LAK": 0.14, "HSE06": 0.12}, {"member": "cell 4, site 117, Zn 69 (4 O)", "r²SCAN": 0.5, "HSE06": 0.55}]}, {"quantity": "the In 3d shift of the most changed metal within 4 Å at charge +1, with the hole, in eV", "methods_and_checks": ["Plane-wave PAW DFT in VASP 6.6.1, with the potentials In_d, Ga_d_GW, Zn, O and H, at 450 eV, in a periodic amorphous cell of about 72 metal atoms, made self-consistent at the one k-point (¼, ¼, ¼). Each run begins with a rough one in PBEsol, which in a charged cell gives a BRMIX warning, as it starts from neutral atoms. Every run is a single point at a structure that r²SCAN relaxed in our DFT code, in a cell that a learned potential had quenched. A defect's structure is a minimum from a search about one site. It needn't be the lowest there, nor its charge the stable one. The cell has one defect for about 100 O, and a uniform background cancels any charge. Its O are matched to the perfect film's by the least movement, which also names any vacant site, and a distance from the defect is from the nearest of that site and its H. r²SCAN and LAK are meta-GGAs, and HSE06 is a screened hybrid. A shift is a core electron's binding energy, as XPS sees it, less its element's mean in the perfect cell. An initial-state shift has no hole, and is that of the depth of r²SCAN's 1s level, for the metals too. A shift with the hole comes from the cost in total energy of taking an electron from one atom's O 1s, In 3d, Ga 2p or Zn 2p shell and out of the cell, while the valence electrons relax, without spin, and the atoms and the other core electrons are held. That cost less the 1s level's depth is set against its mean over eight O, or two atoms of that metal, drawn at random from the perfect cell, and the difference is added to the initial-state shift. A defect's cell is aligned with the perfect one on the levels of the half of the atoms that lie furthest from the defect. The atoms described are any hydroxyl's O, the nearest metal to any H on metal and, where electrons are trapped, the nearby metal or pair of metals whose spheres gain most s electrons in r²SCAN. Beside an H, those must also match the metals that hold the electrons in our DFT code. If that leaves no O or no metal, the most changed one is added, which is that within 4 Å whose 1s level the defect moves most, up or down. In, Ga and Zn count as bonded to O within 2.65, 2.35 and 2.5 Å, and to H within 2.45, 2.2 and 2.25, and H to O within 1.3. An initial-state shift can have the wrong sign beside a defect: in our first 450 or so defects, r²SCAN's hole added 0.4 to 1.0 eV at a hydroxyl, and took 0.3 to 1.0 eV from a metal with trapped electrons, 0.2 ± 0.1 from a hydride's metal and 0.1 ± 0.2 from an O beside a vacancy. Beside a charged defect that was alone, with no free carriers, the shifts would be roughly 0.2 eV higher for each positive charge and lower for each negative one, which can be 100% of them, and that isn't added. The few drawn atoms leave the zero of the shifts with a hole unsure by about 0.04 eV, or 8% of a shift of 0.5 eV. In five defects' cells, a cutoff of 600 eV or four k-points moved r²SCAN's shifts by at most 0.01 eV, or 2% of their mean size. Between gases, such shifts were within about 5% of those of PySCF with all electrons, though each metal had only two or three gases. No larger cell was tried, and no second code has repeated a film. Against hydroxyls' measured O 1s shifts in eight crystalline hydroxides and oxyhydroxides, r²SCAN's were 14% (0.16 eV) off on average, mostly too small, which passes our bar of 25%. LAK's and HSE06's were 12% off. In amorphous InGaZnO₄, ZnGa₂O₄ and ZnAl₂O₄, seven separations of O 1s from a metal's line, less the same in that metal's own oxide, were 92% (0.23 eV) off in r²SCAN, which misses that bar, though the sources themselves scatter by 0.1 to 0.3 eV. The shifts of metal–metal bonds in GaSe and InSe had the right sign and were 33% too small, but are too few for a test. No shift at a vacancy or a hydride was checked."], "members": [{"member": "cell 1, site 137, In 29 (5 O)", "note": "Its form leaves a lasting rearrangement of the film.", "r²SCAN": 0.28, "LAK": 0.27, "HSE06": 0.28}, {"member": "cell 1, site 141, In 18 (6 O)", "r²SCAN": 0.35, "LAK": 0.39, "HSE06": 0.33}, {"member": "cell 2, site 141, In 15 (5 O)", "note": "Its form leaves a lasting rearrangement of the film.", "r²SCAN": 0.57, "LAK": 0.59, "HSE06": 0.62}, {"member": "cell 2, site 75, In 41 (6 O)", "note": "Its form leaves a lasting rearrangement of the film.", "LAK": 0.3}, {"member": "cell 2, site 94, In 13 (6 O)", "r²SCAN": -0.03, "LAK": -0.03, "HSE06": -0.04}, {"member": "cell 3, site 114, In 30 (6 O)", "note": "Its form leaves a lasting rearrangement of the film. Its form relaxes to another structure in HSE06.", "r²SCAN": -0.3, "LAK": -0.31, "HSE06": -0.31}, {"member": "cell 3, site 85, In 50 (6 O)", "r²SCAN": -0.09, "LAK": -0.07, "HSE06": -0.09}, {"member": "cell 4, site 123, In 3 (6 O)", "r²SCAN": 0.37, "LAK": 0.4, "HSE06": 0.39}, {"member": "cell 4, site 130, In 20 (4 O)", "r²SCAN": 0.22, "LAK": 0.22, "HSE06": 0.25}, {"member": "cell 4, site 170, In 32 (5 O)", "note": "Its form leaves a lasting rearrangement of the film. Its form lies over another that a wider search found at its site.", "LAK": 0.13, "HSE06": 0.18}, {"member": "cell 5, site 167, In 47 (5 O)", "note": "Its form lies over another that a wider search found at its site.", "r²SCAN": 0.28, "LAK": 0.27, "HSE06": 0.31}, {"member": "cell 5, site 167, from a later search, In 59 (6 O)", "r²SCAN": -0.25, "LAK": -0.25, "HSE06": -0.26}, {"member": "cell 5, site 78, In 23 (5 O)", "r²SCAN": 0.07, "LAK": 0.08, "HSE06": 0.09}, {"member": "cell 5, site 95, In 58 (6 O)", "note": "Its form leaves a lasting rearrangement of the film. Its form lies over another that a wider search found at its site.", "r²SCAN": -0.26, "LAK": -0.26, "HSE06": -0.27}, {"member": "cell 6, site 122, In 5 (6 O)", "r²SCAN": -0.34, "LAK": -0.37, "HSE06": -0.37}, {"member": "cell 6, site 125, In 24 (5 O)", "note": "Its form leaves a lasting rearrangement of the film.", "r²SCAN": -0.12, "HSE06": -0.12}, {"member": "cell 6, site 133, In 11 (6 O)", "note": "Its form lies over another that a wider search found at its site.", "r²SCAN": 0.25, "LAK": 0.25, "HSE06": 0.26}, {"member": "cell 6, site 79, In 39 (6 O)", "note": "Its form leaves a lasting rearrangement of the film.", "r²SCAN": -0.08, "LAK": -0.1, "HSE06": -0.09}, {"member": "cell 7, site 116, In 51 (6 O)", "note": "Its form leaves a lasting rearrangement of the film. Its form relaxes to another structure in HSE06.", "r²SCAN": 0.47, "LAK": 0.48, "HSE06": 0.49}, {"member": "cell 7, site 121, In 41 (6 O)", "r²SCAN": -0.04, "LAK": -0.04, "HSE06": -0.06}, {"member": "cell 7, site 128, In 49 (5 O)", "note": "Its form leaves a lasting rearrangement of the film.", "r²SCAN": -0.05, "LAK": -0.08, "HSE06": -0.05}, {"member": "cell 7, site 153, In 22 (5 O)", "note": "Its form relaxes to another structure in HSE06.", "r²SCAN": 0.36, "LAK": 0.34}]}, {"quantity": "the Ga 2p shift of a metal with a share of the trapped electrons at charge −1 (with two electrons trapped on metals), with the hole, in eV", "methods_and_checks": ["Plane-wave PAW DFT in VASP 6.6.1, with the potentials In_d, Ga_d_GW, Zn, O and H, at 450 eV, in a periodic amorphous cell of about 72 metal atoms, made self-consistent at the one k-point (¼, ¼, ¼). Each run begins with a rough one in PBEsol, which in a charged cell gives a BRMIX warning, as it starts from neutral atoms. Every run is a single point at a structure that r²SCAN relaxed in our DFT code, in a cell that a learned potential had quenched. A defect's structure is a minimum from a search about one site. It needn't be the lowest there, nor its charge the stable one. The cell has one defect for about 100 O, and a uniform background cancels any charge. Its O are matched to the perfect film's by the least movement, which also names any vacant site, and a distance from the defect is from the nearest of that site and its H. r²SCAN and LAK are meta-GGAs, and HSE06 is a screened hybrid. A shift is a core electron's binding energy, as XPS sees it, less its element's mean in the perfect cell. An initial-state shift has no hole, and is that of the depth of r²SCAN's 1s level, for the metals too. A shift with the hole comes from the cost in total energy of taking an electron from one atom's O 1s, In 3d, Ga 2p or Zn 2p shell and out of the cell, while the valence electrons relax, without spin, and the atoms and the other core electrons are held. That cost less the 1s level's depth is set against its mean over eight O, or two atoms of that metal, drawn at random from the perfect cell, and the difference is added to the initial-state shift. A defect's cell is aligned with the perfect one on the levels of the half of the atoms that lie furthest from the defect. The atoms described are any hydroxyl's O, the nearest metal to any H on metal and, where electrons are trapped, the nearby metal or pair of metals whose spheres gain most s electrons in r²SCAN. Beside an H, those must also match the metals that hold the electrons in our DFT code. If that leaves no O or no metal, the most changed one is added, which is that within 4 Å whose 1s level the defect moves most, up or down. In, Ga and Zn count as bonded to O within 2.65, 2.35 and 2.5 Å, and to H within 2.45, 2.2 and 2.25, and H to O within 1.3. An initial-state shift can have the wrong sign beside a defect: in our first 450 or so defects, r²SCAN's hole added 0.4 to 1.0 eV at a hydroxyl, and took 0.3 to 1.0 eV from a metal with trapped electrons, 0.2 ± 0.1 from a hydride's metal and 0.1 ± 0.2 from an O beside a vacancy. Beside a charged defect that was alone, with no free carriers, the shifts would be roughly 0.2 eV higher for each positive charge and lower for each negative one, which can be 100% of them, and that isn't added. The few drawn atoms leave the zero of the shifts with a hole unsure by about 0.04 eV, or 8% of a shift of 0.5 eV. In five defects' cells, a cutoff of 600 eV or four k-points moved r²SCAN's shifts by at most 0.01 eV, or 2% of their mean size. Between gases, such shifts were within about 5% of those of PySCF with all electrons, though each metal had only two or three gases. No larger cell was tried, and no second code has repeated a film. Against hydroxyls' measured O 1s shifts in eight crystalline hydroxides and oxyhydroxides, r²SCAN's were 14% (0.16 eV) off on average, mostly too small, which passes our bar of 25%. LAK's and HSE06's were 12% off. In amorphous InGaZnO₄, ZnGa₂O₄ and ZnAl₂O₄, seven separations of O 1s from a metal's line, less the same in that metal's own oxide, were 92% (0.23 eV) off in r²SCAN, which misses that bar, though the sources themselves scatter by 0.1 to 0.3 eV. The shifts of metal–metal bonds in GaSe and InSe had the right sign and were 33% too small, but are too few for a test. No shift at a vacancy or a hydride was checked."], "members": [{"member": "cell 2, site 75, Ga 63 (3 O)", "note": "Its form is shallow in r²SCAN, and may ionise in a larger cell. Its form is of a sort that in HSE06 is almost never as stable as charge +1, except in Ga-rich films with no In.", "r²SCAN": -0.61, "LAK": -0.73, "HSE06": -0.74}, {"member": "cell 4, site 130, Ga 64 (3 O)", "note": "Its form leaves a lasting rearrangement of the film. Its form lies over another that a wider search found at its site. Its form is of a sort that in HSE06 is almost never as stable as charge +1, except in Ga-rich films with no In.", "r²SCAN": -0.25, "LAK": -0.32}, {"member": "cell 6, site 125, Ga 61 (3 O)", "note": "Its form leaves a lasting rearrangement of the film. Its form is of a sort that in HSE06 is almost never as stable as charge +1, except in Ga-rich films with no In.", "r²SCAN": -0.36, "LAK": -0.44, "HSE06": -0.37}]}, {"quantity": "the Zn 2p shift of the nearest metal to an H on metal at charge −1, with the hole, in eV", "methods_and_checks": ["Plane-wave PAW DFT in VASP 6.6.1, with the potentials In_d, Ga_d_GW, Zn, O and H, at 450 eV, in a periodic amorphous cell of about 72 metal atoms, made self-consistent at the one k-point (¼, ¼, ¼). Each run begins with a rough one in PBEsol, which in a charged cell gives a BRMIX warning, as it starts from neutral atoms. Every run is a single point at a structure that r²SCAN relaxed in our DFT code, in a cell that a learned potential had quenched. A defect's structure is a minimum from a search about one site. It needn't be the lowest there, nor its charge the stable one. The cell has one defect for about 100 O, and a uniform background cancels any charge. Its O are matched to the perfect film's by the least movement, which also names any vacant site, and a distance from the defect is from the nearest of that site and its H. r²SCAN and LAK are meta-GGAs, and HSE06 is a screened hybrid. A shift is a core electron's binding energy, as XPS sees it, less its element's mean in the perfect cell. An initial-state shift has no hole, and is that of the depth of r²SCAN's 1s level, for the metals too. A shift with the hole comes from the cost in total energy of taking an electron from one atom's O 1s, In 3d, Ga 2p or Zn 2p shell and out of the cell, while the valence electrons relax, without spin, and the atoms and the other core electrons are held. That cost less the 1s level's depth is set against its mean over eight O, or two atoms of that metal, drawn at random from the perfect cell, and the difference is added to the initial-state shift. A defect's cell is aligned with the perfect one on the levels of the half of the atoms that lie furthest from the defect. The atoms described are any hydroxyl's O, the nearest metal to any H on metal and, where electrons are trapped, the nearby metal or pair of metals whose spheres gain most s electrons in r²SCAN. Beside an H, those must also match the metals that hold the electrons in our DFT code. If that leaves no O or no metal, the most changed one is added, which is that within 4 Å whose 1s level the defect moves most, up or down. In, Ga and Zn count as bonded to O within 2.65, 2.35 and 2.5 Å, and to H within 2.45, 2.2 and 2.25, and H to O within 1.3. An initial-state shift can have the wrong sign beside a defect: in our first 450 or so defects, r²SCAN's hole added 0.4 to 1.0 eV at a hydroxyl, and took 0.3 to 1.0 eV from a metal with trapped electrons, 0.2 ± 0.1 from a hydride's metal and 0.1 ± 0.2 from an O beside a vacancy. Beside a charged defect that was alone, with no free carriers, the shifts would be roughly 0.2 eV higher for each positive charge and lower for each negative one, which can be 100% of them, and that isn't added. The few drawn atoms leave the zero of the shifts with a hole unsure by about 0.04 eV, or 8% of a shift of 0.5 eV. In five defects' cells, a cutoff of 600 eV or four k-points moved r²SCAN's shifts by at most 0.01 eV, or 2% of their mean size. Between gases, such shifts were within about 5% of those of PySCF with all electrons, though each metal had only two or three gases. No larger cell was tried, and no second code has repeated a film. Against hydroxyls' measured O 1s shifts in eight crystalline hydroxides and oxyhydroxides, r²SCAN's were 14% (0.16 eV) off on average, mostly too small, which passes our bar of 25%. LAK's and HSE06's were 12% off. In amorphous InGaZnO₄, ZnGa₂O₄ and ZnAl₂O₄, seven separations of O 1s from a metal's line, less the same in that metal's own oxide, were 92% (0.23 eV) off in r²SCAN, which misses that bar, though the sources themselves scatter by 0.1 to 0.3 eV. The shifts of metal–metal bonds in GaSe and InSe had the right sign and were 33% too small, but are too few for a test. No shift at a vacancy or a hydride was checked."], "members": [{"member": "cell 2, site 77, Zn 71 (5 O and 1 H)", "note": "Its form is of a sort that usually isn't the lowest at this charge.", "r²SCAN": 0.02, "LAK": 0.02, "HSE06": 0.0}, {"member": "cell 5, site 95, Zn 66 (5 O and 1 H)", "note": "Its form is of a sort that usually isn't the lowest at this charge.", "r²SCAN": 0.34, "LAK": 0.37, "HSE06": 0.36}, {"member": "cell 6, site 125, Zn 70 (5 O and 1 H)", "note": "Its form is of a sort that usually isn't the lowest at this charge. Its form relaxes to another structure in HSE06.", "r²SCAN": -0.25, "LAK": -0.22, "HSE06": -0.27}], "agreement": {"margin": 0.05, "all methods": {"on_each_member's_sign": {"agree": 2, "disagree": 0, "too_close_to_tell": 1}, "on_each_pair's_order": {"agree": 3, "disagree": 0}}, "LAK against r²SCAN": {"on_each_member's_sign": {"agree": 2, "disagree": 0, "too_close_to_tell": 1}, "on_each_pair's_order": {"agree": 3, "disagree": 0}, "mean_difference": 0.02, "mean_absolute_difference_as_percent_of_the_mean_size": 9.8, "mean_absolute_difference_in_changes_between_members_as_percent_of_their_mean_size": 5.1}, "HSE06 against r²SCAN": {"on_each_member's_sign": {"agree": 2, "disagree": 0, "too_close_to_tell": 1}, "on_each_pair's_order": {"agree": 3, "disagree": 0}, "mean_difference": -0.00667, "mean_absolute_difference_as_percent_of_the_mean_size": 9.8, "mean_absolute_difference_in_changes_between_members_as_percent_of_their_mean_size": 6.8}}}]}